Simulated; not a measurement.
{"material": "Nb in hcp Co at 850 K", "family": "solutes at the grain boundaries of liners, plugs and other chip metals", "design": {"metal": "hcp Co", "solute": "Nb", "kelvin": 850}, "subject": "A solute's segregation to high-angle grain boundaries of a metal", "method": "The DFT code: r²SCAN with PAW at 420 eV and Gaussian smearing of 0.2 eV, extrapolated to none, with spin where the host is Co, and a starting spin on solutes that may keep one. One solute lies in a crystal of 96 to 128 atoms, or at one of three high-angle boundaries in a periodic bicrystal of 80 to 112. The learned potential PET-OMat (or PET-MAD, for Ti, and for O and F in Co, Mo and W) picks up to four sites at each, and DFT relaxes them. The boundaries' widths, the harmonic vibrations and the thermal expansion come from such a potential. White and Coghlan's isotherm combines the sites. Each energy is corrected, from DFT's stress, for the strain that the cell would release if the grain could swell or the boundary widen. The boundary's stiffness is the potential's.", "check_against_measurements": {"summary": "No usable free energy of one solute was found measured in any of these metals, so the checks are on others. On fourteen pairs in Cu, Ni, Al, Pt and Nb, the change between two solutes was 0.28 eV off, against 0.46 for predicting no change, and on ten in Fe it was 0.55 against 0.35, mostly since P and S were 1.1 and 0.7 eV too strong, with nearly every large change in the right direction. The measured values were about 0.6 of ours, so the error grows with the strength. Four pairs in hcp metals were checked, which is too few for a verdict. Ca and Y in Mg (−0.37 and −0.25 eV) were near the −0.32 and −0.27 that we derived from single boundaries' profiles (Mouhib 2024, whose own value from the peak is about −0.16, and Robson 2016). Co and Cr in Zr were too strong by 1.2 and 0.5 eV, against tracer diffusion's −0.07 and 0 (Corvalán Moya 2007), and the cause is unchecked. In an as-grown Ru film, which needn't be at equilibrium, one impurity that segregates in our calculation wasn't enriched at the boundaries (Wang and co-workers). Nothing checks the deepest site or the added volume, and the clean boundaries' energies, which the reports print, failed a check against hot metals, by threefold in W and Mo.", "properties": {"free energy of segregation to the boundaries": {"bar": "unchecked", "least_change_taken_as_resolved": "0.7 eV"}}, "failed": {"a clean boundary's energy": "an error in a change of 0.60 in the logarithm, against a bar of 0.30 and 0.50 for predicting no change"}}, "limits": "Three ordered boundaries stand for a polycrystal's. The sites fill independently, so solutes neither attract nor repel one another, beyond their own images 5 to 10 Å away. Whether the solute would dissolve or precipitate isn't tested. A site is set aside if the boundary rebuilds around it and stays so without the solute. In the small cell one grain can slide about 1 Å towards a solute. Such sites are kept, and their number is rough. A solute with no preference comes out near −0.05 eV, since the sites that are counted can make several monolayers. The boundaries in Ti, hcp Co and Au include twins or other boundaries of low energy, since some that are more general rebuild in the potential. r²SCAN in the DFT code gives hcp Co a fault of −75 mJ/m², against a measured 27 (Korner 1983), and magnetises Pd, which is held nonmagnetic here. The causes are unchecked. A solute with spin starts from one state in each cell, and no lower one is sought. In test cells of non-magnetic metals, of which only Cu's had a grain boundary, other starts lowered none by more than 0.13 eV, except Co in Au (0.7 eV). At the twist boundaries of Ti and hcp Co, the k-mesh lacks some of the cell's symmetry along its long axis, which the DFT code may warn of. The effect wasn't measured.", "values": [{"property": "volume that one dissolved atom adds", "value": 7.05, "unit": "Å³"}, {"property": "free energy of segregation to the boundaries", "value": -0.311, "unit": "eV"}, {"property": "segregation energy at the deepest site that was calculated", "value": -0.429, "unit": "eV"}], "free_energy_of_segregation_eV_by_kelvin": {"400": -0.277, "500": -0.285, "600": -0.292, "700": -0.299, "800": -0.307, "900": -0.315}, "report": "Co is hcp here, with a = 2.471 Å, c = 4.017 Å and a bulk modulus of 233 GPa, and is ferromagnetic, with 1.88 µB an atom.\nIn the grain, Nb (in place of one Co, 12 neighbours at 2.55 Å and the next at 3.45, -0.5 µB) changes the volume by +7.05 Å³, or +66% of one Co atom's. The learned potential PET-OMat relaxed that cell, and r²SCAN relaxed it further.\nThe energy to move one Nb from the grain to each site, without vibrations, so that a negative one attracts it. The learned potential PET-OMat picked and first relaxed these sites, and r²SCAN in the DFT code relaxed them further wherever its forces asked for that. A site's number names a place in that clean boundary, and is the same for every solute in this metal. Its count can take in other sites that are nearly alike.\n  (11-22) twin, clean 0.46 J/m² at 0 K:\n    -0.29 eV, counted as 9.9 sites/nm² (in place of one Co, 0.1 Å from site 3, with like sites only 2.48 Å apart, 12 neighbours at 2.54–2.64 Å and the next at 3.36, -0.5 µB)\n    -0.24 eV, counted as 19.8 sites/nm² (in place of one Co, 0.2 Å from site 1, with like sites only 2.31 Å apart, 11 neighbours at 2.41–2.67 Å and the next at 3.06, -0.5 µB)\n    -0.19 eV, counted as 29.7 sites/nm² (in place of one Co, 0.1 Å from site 2, with like sites only 2.46 Å apart, 12 neighbours at 2.49–2.70 Å and the next at 3.40, -0.5 µB)\n    Sites set aside, since the metal stayed rebuilt in the potential once the solute was gone: 1.\n  (10-13) twin, clean 0.31 J/m² at 0 K:\n    -0.43 eV, counted as 5.3 sites/nm² (in place of one Co, 0.1 Å from site 4, with like sites only 2.47 Å apart, 12 neighbours at 2.52–2.67 Å and the next at 3.39, -0.5 µB)\n    -0.13 eV, counted as 10.7 sites/nm² (in place of one Co, 0.1 Å from site 7, with like sites only 2.45 Å apart, 12 neighbours at 2.48–2.63 Å and the next at 3.38, -0.5 µB)\n    -0.00 eV, counted as 10.7 sites/nm² (in place of one Co, 0.1 Å from site 1, with like sites only 2.33 Å apart, 11 neighbours at 2.43–2.60 Å and the next at 3.30, -0.4 µB)\n  Σ7(0001) twist, clean 0.39 J/m² at 0 K:\n    -0.27 eV, counted as 8.1 sites/nm² (in place of one Co, 0.4 Å from site 1, with like sites only 2.26 Å apart, 16 neighbours at 2.34–3.07 Å and the next at 3.59, -0.4 µB)\n    +0.16 eV, counted as 32.4 sites/nm² (in place of one Co, 0.0 Å from site 4, with like sites only 2.50 Å apart, 12 neighbours at 2.51–2.61 Å and the next at 3.29, -0.4 µB)\n    +0.25 eV, counted as 5.4 sites/nm² (in place of one Co, 0.1 Å from site 7, 12 neighbours at 2.53–2.61 Å and the next at 3.38, -0.5 µB)\n    Sites set aside, since the metal stayed rebuilt in the potential once the solute was gone: 1.\nTo the three boundaries together, at 850 K and a quarter of a monolayer, the free energy of segregation is -0.31 eV. It would be -0.28 without the vibrations and thermal expansion, which are the learned potential's, on the structures that it relaxed.", "cells": [{"cell": "clean grain", "dft_version": "0.2.0", "k_mesh": [7, 7, 5], "energy_eV": -492626.2541884353, "stress_GPa": [[-0.0817, 0.0, -0.0], [0.0, -0.0817, -0.0], [-0.0, -0.0, -0.3744]], "total_site_moment_bohr_magnetons": 180.86, "start_made_by": "the ideal lattice", "start_angstrom": {"symbols": ["Co", "Co", "Co", "Co", "Co", "Co", "Co", "Co", "Co", "Co", "Co", "Co", "Co", "Co", "Co", "Co", "Co", "Co", "Co", "Co", "Co", "Co", "Co", "Co", "Co", "Co", "Co", "Co", "Co", "Co", "Co", "Co", "Co", "Co", "Co", "Co", "Co", "Co", "Co", "Co", "Co", "Co", "Co", "Co", "Co", "Co", "Co", "Co", "Co", "Co", "Co", "Co", "Co", "Co", "Co", "Co", "Co", "Co", "Co", "Co", "Co", "Co", "Co", "Co", "Co", "Co", "Co", "Co", "Co", "Co", "Co", "Co", "Co", "Co", "Co", "Co", "Co", "Co", "Co", "Co", "Co", "Co", "Co", "Co", "Co", "Co", "Co", "Co", "Co", "Co", "Co", "Co", "Co", "Co", "Co", "Co"], "cell": [[9.8848, 0.0, 0.0], [-4.9424, 8.560488, 0.0], [0.0, 0.0, 12.0507]], "positions": [[0.0, 0.0, 0.0], [0.0, 1.426748, 2.00845], [0.0, 0.0, 4.0169], [0.0, 1.426748, 6.02535], [0.0, 0.0, 8.0338], [0.0, 1.426748, 10.04225], [-1.2356, 2.140122, 0.0], [-1.2356, 3.56687, 2.00845], [-1.2356, 2.140122, 4.0169], [-1.2356, 3.56687, 6.02535], [-1.2356, 2.140122, 8.0338], [-1.2356, 3.56687, 10.04225], [-2.4712, 4.280244, 0.0], [-2.4712, 5.706992, 2.00845], [-2.4712, 4.280244, 4.0169], [-2.4712, 5.706992, 6.02535], [-2.4712, 4.280244, 8.0338], [-2.4712, 5.706992, 10.04225], [-3.7068, 6.420366, 0.0], [-3.7068, 7.847114, 2.00845], [-3.7068, 6.420366, 4.0169], [-3.7068, 7.847114, 6.02535], [-3.7068, 6.420366, 8.0338], [-3.7068, 7.847114, 10.04225], [2.4712, 0.0, 0.0], [2.4712, 1.426748, 2.00845], [2.4712, 0.0, 4.0169], [2.4712, 1.426748, 6.02535], [2.4712, 0.0, 8.0338], [2.4712, 1.426748, 10.04225], [1.2356, 2.140122, 0.0], [1.2356, 3.56687, 2.00845], [1.2356, 2.140122, 4.0169], [1.2356, 3.56687, 6.02535], [1.2356, 2.140122, 8.0338], [1.2356, 3.56687, 10.04225], [0.0, 4.280244, 0.0], [0.0, 5.706992, 2.00845], [0.0, 4.280244, 4.0169], [0.0, 5.706992, 6.02535], [0.0, 4.280244, 8.0338], [0.0, 5.706992, 10.04225], [-1.2356, 6.420366, 0.0], [-1.2356, 7.847114, 2.00845], [-1.2356, 6.420366, 4.0169], [-1.2356, 7.847114, 6.02535], [-1.2356, 6.420366, 8.0338], [-1.2356, 7.847114, 10.04225], [4.9424, 0.0, 0.0], [4.9424, 1.426748, 2.00845], [4.9424, 0.0, 4.0169], [4.9424, 1.426748, 6.02535], [4.9424, 0.0, 8.0338], [4.9424, 1.426748, 10.04225], [3.7068, 2.140122, 0.0], [3.7068, 3.56687, 2.00845], [3.7068, 2.140122, 4.0169], [3.7068, 3.56687, 6.02535], [3.7068, 2.140122, 8.0338], [3.7068, 3.56687, 10.04225], [2.4712, 4.280244, 0.0], [2.4712, 5.706992, 2.00845], [2.4712, 4.280244, 4.0169], [2.4712, 5.706992, 6.02535], [2.4712, 4.280244, 8.0338], [2.4712, 5.706992, 10.04225], [1.2356, 6.420366, 0.0], [1.2356, 7.847114, 2.00845], [1.2356, 6.420366, 4.0169], [1.2356, 7.847114, 6.02535], [1.2356, 6.420366, 8.0338], [1.2356, 7.847114, 10.04225], [7.4136, 0.0, 0.0], [7.4136, 1.426748, 2.00845], [7.4136, 0.0, 4.0169], [7.4136, 1.426748, 6.02535], [7.4136, 0.0, 8.0338], [7.4136, 1.426748, 10.04225], [6.178, 2.140122, 0.0], [6.178, 3.56687, 2.00845], [6.178, 2.140122, 4.0169], [6.178, 3.56687, 6.02535], [6.178, 2.140122, 8.0338], [6.178, 3.56687, 10.04225], [4.9424, 4.280244, 0.0], [4.9424, 5.706992, 2.00845], [4.9424, 4.280244, 4.0169], [4.9424, 5.706992, 6.02535], [4.9424, 4.280244, 8.0338], [4.9424, 5.706992, 10.04225], [3.7068, 6.420366, 0.0], [3.7068, 7.847114, 2.00845], [3.7068, 6.420366, 4.0169], [3.7068, 7.847114, 6.02535], [3.7068, 6.420366, 8.0338], [3.7068, 7.847114, 10.04225]]}, "relaxed_by_dft_angstrom": {"symbols": ["Co", "Co", "Co", "Co", "Co", "Co", "Co", "Co", "Co", "Co", "Co", "Co", "Co", "Co", "Co", "Co", "Co", "Co", "Co", "Co", "Co", "Co", "Co", "Co", "Co", "Co", "Co", "Co", "Co", "Co", "Co", "Co", "Co", "Co", "Co", "Co", "Co", "Co", "Co", "Co", "Co", "Co", "Co", "Co", "Co", "Co", "Co", "Co", "Co", "Co", "Co", "Co", "Co", "Co", "Co", "Co", "Co", "Co", "Co", "Co", "Co", "Co", "Co", "Co", "Co", "Co", "Co", "Co", "Co", "Co", "Co", "Co", "Co", "Co", "Co", "Co", "Co", "Co", "Co", "Co", "Co", "Co", "Co", "Co", "Co", "Co", "Co", "Co", "Co", "Co", "Co", "Co", "Co", "Co", "Co", "Co"], "cell": [[9.8848, 0.0, 0.0], [-4.9424, 8.560488, 0.0], [0.0, 0.0, 12.0507]], "positions": [[-0.0, 0.0, -0.0], [-0.0, 1.426748, 2.00845], [-0.0, 0.0, 4.0169], [-0.0, 1.426748, 6.02535], [-0.0, 0.0, 8.0338], [-0.0, 1.426748, 10.04225], [-1.2356, 2.140122, -0.0], [-1.2356, 3.56687, 2.00845], [-1.2356, 2.140122, 4.0169], [-1.2356, 3.56687, 6.02535], [-1.2356, 2.140122, 8.0338], [-1.2356, 3.56687, 10.04225], [-2.4712, 4.280244, -0.0], [-2.4712, 5.706992, 2.00845], [-2.4712, 4.280244, 4.0169], [-2.4712, 5.706992, 6.02535], [-2.4712, 4.280244, 8.0338], [-2.4712, 5.706992, 10.04225], [-3.7068, 6.420366, -0.0], [-3.7068, 7.847114, 2.00845], [-3.7068, 6.420366, 4.0169], [-3.7068, 7.847114, 6.02535], [-3.7068, 6.420366, 8.0338], [-3.7068, 7.847114, 10.04225], [2.4712, 0.0, -0.0], [2.4712, 1.426748, 2.00845], [2.4712, 0.0, 4.0169], [2.4712, 1.426748, 6.02535], [2.4712, 0.0, 8.0338], [2.4712, 1.426748, 10.04225], [1.2356, 2.140122, -0.0], [1.2356, 3.56687, 2.00845], [1.2356, 2.140122, 4.0169], [1.2356, 3.56687, 6.02535], [1.2356, 2.140122, 8.0338], [1.2356, 3.56687, 10.04225], [-0.0, 4.280244, -0.0], [-0.0, 5.706992, 2.00845], [-0.0, 4.280244, 4.0169], [-0.0, 5.706992, 6.02535], [-0.0, 4.280244, 8.0338], [-0.0, 5.706992, 10.04225], [-1.2356, 6.420366, -0.0], [-1.2356, 7.847114, 2.00845], [-1.2356, 6.420366, 4.0169], [-1.2356, 7.847114, 6.02535], [-1.2356, 6.420366, 8.0338], [-1.2356, 7.847114, 10.04225], [4.9424, 0.0, -0.0], [4.9424, 1.426748, 2.00845], [4.9424, 0.0, 4.0169], [4.9424, 1.426748, 6.02535], [4.9424, 0.0, 8.0338], [4.9424, 1.426748, 10.04225], [3.7068, 2.140122, -0.0], [3.7068, 3.56687, 2.00845], [3.7068, 2.140122, 4.0169], [3.7068, 3.56687, 6.02535], [3.7068, 2.140122, 8.0338], [3.7068, 3.56687, 10.04225], [2.4712, 4.280244, -0.0], [2.4712, 5.706992, 2.00845], [2.4712, 4.280244, 4.0169], [2.4712, 5.706992, 6.02535], [2.4712, 4.280244, 8.0338], [2.4712, 5.706992, 10.04225], [1.2356, 6.420366, -0.0], [1.2356, 7.847114, 2.00845], [1.2356, 6.420366, 4.0169], [1.2356, 7.847114, 6.02535], [1.2356, 6.420366, 8.0338], [1.2356, 7.847114, 10.04225], [7.4136, 0.0, -0.0], [7.4136, 1.426748, 2.00845], [7.4136, 0.0, 4.0169], [7.4136, 1.426748, 6.02535], [7.4136, 0.0, 8.0338], [7.4136, 1.426748, 10.04225], [6.178, 2.140122, -0.0], [6.178, 3.56687, 2.00845], [6.178, 2.140122, 4.0169], [6.178, 3.56687, 6.02535], [6.178, 2.140122, 8.0338], [6.178, 3.56687, 10.04225], [4.9424, 4.280244, -0.0], [4.9424, 5.706992, 2.00845], [4.9424, 4.280244, 4.0169], [4.9424, 5.706992, 6.02535], [4.9424, 4.280244, 8.0338], [4.9424, 5.706992, 10.04225], [3.7068, 6.420366, -0.0], [3.7068, 7.847114, 2.00845], [3.7068, 6.420366, 4.0169], [3.7068, 7.847114, 6.02535], [3.7068, 6.420366, 8.0338], [3.7068, 7.847114, 10.04225]]}}, {"cell": "grain with one Nb", "site": "in place of one Co, 12 neighbours at 2.55 Å and the next at 3.45, -0.5 µB", "energy_from_the_grain_eV": 0.0, "dft_version": "0.2.0", "k_mesh": [7, 7, 5], "energy_eV": -492057.6772648375, "stress_GPa": [[-1.6857, -0.0, -0.0], [-0.0, -1.6857, -0.0], [-0.0, -0.0, -1.9909]], "total_site_moment_bohr_magnetons": 176.63, "start_made_by": "relaxation in the learned potential PET-OMat", "start_angstrom": {"symbols": ["Nb", "Co", "Co", "Co", "Co", "Co", "Co", "Co", "Co", "Co", "Co", "Co", "Co", "Co", "Co", "Co", "Co", "Co", "Co", "Co", "Co", "Co", "Co", "Co", "Co", "Co", "Co", "Co", "Co", "Co", "Co", "Co", "Co", "Co", "Co", "Co", "Co", "Co", "Co", "Co", "Co", "Co", "Co", "Co", "Co", "Co", "Co", "Co", "Co", "Co", "Co", "Co", "Co", "Co", "Co", "Co", "Co", "Co", "Co", "Co", "Co", "Co", "Co", "Co", "Co", "Co", "Co", "Co", "Co", "Co", "Co", "Co", "Co", "Co", "Co", "Co", "Co", "Co", "Co", "Co", "Co", "Co", "Co", "Co", "Co", "Co", "Co", "Co", "Co", "Co", "Co", "Co", "Co", "Co", "Co", "Co"], "cell": [[9.8848, 0.0, 0.0], [-4.9424, 8.560488, 0.0], [0.0, 0.0, 12.0507]], "positions": [[0.000944, 0.003896, 0.004883], [0.000944, 1.476767, 2.081049], [0.000944, 0.003896, 4.021901], [0.000944, 1.430944, 6.030233], [0.000944, 0.003896, 8.038565], [0.000944, 1.476767, 9.979418], [-1.261838, 2.203684, 0.004883], [-1.23615, 3.578652, 2.024223], [-1.244933, 2.147669, 4.038518], [-1.234069, 3.574614, 6.030233], [-1.244933, 2.147669, 8.021949], [-1.23615, 3.578652, 10.036243], [-2.466202, 4.286481, 0.004883], [-2.464173, 5.705651, 2.024223], [-2.472177, 4.283031, 4.025984], [-2.46663, 5.709473, 6.030233], [-2.472177, 4.283031, 8.034482], [-2.464173, 5.705651, 10.036243], [-3.667775, 6.370889, 0.004883], [-3.665912, 7.827949, 2.081049], [-3.707833, 6.413537, 4.038518], [-3.705596, 7.85086, 6.030233], [-3.707833, 6.413537, 8.021949], [-3.665912, 7.827949, 9.979418], [2.537407, -0.002396, 0.004883], [2.459289, 1.423223, 1.999867], [2.480444, 0.010971, 4.038518], [2.476994, 1.433444, 6.030233], [2.480444, 0.010971, 8.021949], [2.459289, 1.423223, 10.060599], [1.263727, 2.203684, 0.004883], [1.238038, 3.578652, 2.024223], [1.246821, 2.147669, 4.038518], [1.235957, 3.574614, 6.030233], [1.246821, 2.147669, 8.021949], [1.238038, 3.578652, 10.036243], [0.000944, 4.289087, 0.004883], [0.000944, 5.710888, 2.016373], [0.000944, 4.284562, 4.025298], [0.000944, 5.710888, 6.030233], [0.000944, 4.284562, 8.035168], [0.000944, 5.710888, 10.044093], [-1.230372, 6.421789, 0.004883], [-1.227079, 7.848361, 2.024223], [-1.234291, 6.424052, 4.025298], [-1.231617, 7.848578, 6.030233], [-1.234291, 6.424052, 8.035168], [-1.227079, 7.848361, 10.036243], [4.943344, -0.000784, 0.004883], [4.943344, 1.42882, 2.012264], [4.943344, 0.006115, 4.025984], [4.943344, 1.432739, 6.030233], [4.943344, 0.006115, 8.034482], [4.943344, 1.42882, 10.048202], [3.712017, 2.146485, 0.004883], [3.706164, 3.571679, 2.012264], [3.708754, 2.144601, 4.015392], [3.709558, 3.569719, 6.030233], [3.708754, 2.144601, 8.045074], [3.706164, 3.571679, 10.048202], [2.46809, 4.286481, 0.004883], [2.466061, 5.705651, 2.024223], [2.474065, 4.283031, 4.025984], [2.468518, 5.709473, 6.030233], [2.474065, 4.283031, 8.034482], [2.466061, 5.705651, 10.036243], [1.23226, 6.421789, 0.004883], [1.228967, 7.848361, 2.024223], [1.236179, 6.424052, 4.025298], [1.233505, 7.848578, 6.030233], [1.236179, 6.424052, 8.035168], [1.228967, 7.848361, 10.036243], [7.349281, -0.002396, 0.004883], [7.427399, 1.423223, 1.999867], [7.406245, 0.010971, 4.038518], [7.409695, 1.433444, 6.030233], [7.406245, 0.010971, 8.021949], [7.427399, 1.423223, 10.060599], [6.174672, 2.146485, 0.004883], [6.180524, 3.571679, 2.012264], [6.177935, 2.144601, 4.015392], [6.17713, 3.569719, 6.030233], [6.177935, 2.144601, 8.045074], [6.180524, 3.571679, 10.048202], [4.943344, 4.279207, 0.004883], [4.943344, 5.725732, 1.999867], [4.943344, 4.282975, 4.015392], [4.943344, 5.705289, 6.030233], [4.943344, 4.282975, 8.045074], [4.943344, 5.725732, 10.060599], [3.669663, 6.370889, 0.004883], [3.6678, 7.827949, 2.081049], [3.709721, 6.413537, 4.038518], [3.707484, 7.85086, 6.030233], [3.709721, 6.413537, 8.021949], [3.6678, 7.827949, 9.979418]]}, "relaxed_by_dft_angstrom": {"symbols": ["Nb", "Co", "Co", "Co", "Co", "Co", "Co", "Co", "Co", "Co", "Co", "Co", "Co", "Co", "Co", "Co", "Co", "Co", "Co", "Co", "Co", "Co", "Co", "Co", "Co", "Co", "Co", "Co", "Co", "Co", "Co", "Co", "Co", "Co", "Co", "Co", "Co", "Co", "Co", "Co", "Co", "Co", "Co", "Co", "Co", "Co", "Co", "Co", "Co", "Co", "Co", "Co", "Co", "Co", "Co", "Co", "Co", "Co", "Co", "Co", "Co", "Co", "Co", "Co", "Co", "Co", "Co", "Co", "Co", "Co", "Co", "Co", "Co", "Co", "Co", "Co", "Co", "Co", "Co", "Co", "Co", "Co", "Co", "Co", "Co", "Co", "Co", "Co", "Co", "Co", "Co", "Co", "Co", "Co", "Co", "Co"], "cell": [[9.8848, 0.0, 0.0], [-4.9424, 8.560488, 0.0], [0.0, 0.0, 12.0507]], "positions": [[0.000944, 0.003896, 0.004883], [0.000944, 1.475381, 2.093571], [0.000944, 0.003896, 4.017956], [0.000944, 1.434936, 6.030233], [0.000944, 0.003896, 8.04251], [0.000944, 1.475381, 9.966895], [-1.262063, 2.213647, 0.004883], [-1.237218, 3.581533, 2.021728], [-1.246974, 2.149237, 4.042577], [-1.231943, 3.575976, 6.030233], [-1.246974, 2.149237, 8.01789], [-1.237218, 3.581533, 10.038738], [-2.466714, 4.286185, 0.004883], [-2.462213, 5.703286, 2.021728], [-2.472638, 4.282765, 4.031055], [-2.464388, 5.710633, 6.030233], [-2.472638, 4.282765, 8.029411], [-2.462213, 5.703286, 10.038738], [-3.659259, 6.365713, 0.004883], [-3.667113, 7.828642, 2.093571], [-3.707495, 6.410985, 4.042577], [-3.702139, 7.848865, 6.030233], [-3.707495, 6.410985, 8.01789], [-3.667113, 7.828642, 9.966895], [2.546148, -0.007183, 0.004883], [2.450639, 1.418229, 1.988059], [2.482823, 0.011954, 4.042577], [2.477466, 1.433717, 6.030233], [2.482823, 0.011954, 8.01789], [2.450639, 1.418229, 10.072407], [1.263951, 2.213647, 0.004883], [1.239106, 3.581533, 2.021728], [1.248862, 2.149237, 4.042577], [1.233832, 3.575976, 6.030233], [1.248862, 2.149237, 8.01789], [1.239106, 3.581533, 10.038738], [0.000944, 4.300687, 0.004883], [0.000944, 5.710888, 2.027271], [0.000944, 4.281595, 4.027372], [0.000944, 5.710888, 6.030233], [0.000944, 4.281595, 8.033094], [0.000944, 5.710888, 10.033195], [-1.220326, 6.415989, 0.004883], [-1.224051, 7.847846, 2.021728], [-1.23686, 6.425535, 4.027372], [-1.231501, 7.846057, 6.030233], [-1.23686, 6.425535, 8.033094], [-1.224051, 7.847846, 10.038738], [4.943344, -0.000194, 0.004883], [4.943344, 1.429687, 2.015821], [4.943344, 0.006647, 4.031055], [4.943344, 1.432696, 6.030233], [4.943344, 0.006647, 8.029411], [4.943344, 1.429687, 10.044645], [3.715781, 2.148659, 0.004883], [3.706915, 3.571245, 2.015821], [3.710046, 2.145348, 4.010001], [3.709521, 3.569741, 6.030233], [3.710046, 2.145348, 8.050466], [3.706915, 3.571245, 10.044645], [2.468602, 4.286185, 0.004883], [2.464101, 5.703286, 2.021728], [2.474526, 4.282765, 4.031055], [2.466276, 5.710633, 6.030233], [2.474526, 4.282765, 8.029411], [2.464101, 5.703286, 10.038738], [1.222215, 6.415989, 0.004883], [1.225939, 7.847846, 2.021728], [1.238748, 6.425535, 4.027372], [1.233389, 7.846057, 6.030233], [1.238748, 6.425535, 8.033094], [1.225939, 7.847846, 10.038738], [7.34054, -0.007183, 0.004883], [7.436049, 1.418229, 1.988059], [7.403866, 0.011954, 4.042577], [7.409222, 1.433717, 6.030233], [7.403866, 0.011954, 8.01789], [7.436049, 1.418229, 10.072407], [6.170907, 2.148659, 0.004883], [6.179773, 3.571245, 2.015821], [6.176642, 2.145348, 4.010001], [6.177167, 3.569741, 6.030233], [6.176642, 2.145348, 8.050466], [6.179773, 3.571245, 10.044645], [4.943344, 4.27486, 0.004883], [4.943344, 5.73572, 1.988059], [4.943344, 4.281482, 4.010001], [4.943344, 5.704743, 6.030233], [4.943344, 4.281482, 8.050466], [4.943344, 5.73572, 10.072407], [3.661147, 6.365713, 0.004883], [3.669001, 7.828642, 2.093571], [3.709383, 6.410985, 4.042577], [3.704027, 7.848865, 6.030233], [3.709383, 6.410985, 8.01789], [3.669001, 7.828642, 9.966895]]}}, {"cell": "clean (11-22) twin boundary", "dft_version": "0.2.0", "k_mesh": [5, 5, 2], "energy_eV": -410519.5424346271, "stress_GPa": [[1.3604, -0.0, -0.0], [-0.0, 0.4799, -0.1752], [-0.0, -0.1752, 0.0908]], "total_site_moment_bohr_magnetons": 152.52, "start_made_by": "relaxation in the learned potential PET-OMat", "start_angstrom": {"symbols": ["Co", "Co", "Co", "Co", "Co", "Co", "Co", "Co", "Co", "Co", "Co", "Co", "Co", "Co", "Co", "Co", "Co", "Co", "Co", "Co", "Co", "Co", "Co", "Co", "Co", "Co", "Co", "Co", "Co", "Co", "Co", "Co", "Co", "Co", "Co", "Co", "Co", "Co", "Co", "Co", "Co", "Co", "Co", "Co", "Co", "Co", "Co", "Co", "Co", "Co", "Co", "Co", "Co", "Co", "Co", "Co", "Co", "Co", "Co", "Co", "Co", "Co", "Co", "Co", "Co", "Co", "Co", "Co", "Co", "Co", "Co", "Co", "Co", "Co", "Co", "Co", "Co", "Co", "Co", "Co"], "cell": [[4.280244, 4.716176, -0.0], [-4.280244, 4.716176, -0.0], [0.0, 0.786029, 21.322806]], "positions": [[0.723944, 2.575243, 16.57412], [1.429356, 4.933331, 16.57412], [-1.423323, 6.639956, 17.659697], [-0.703622, 8.998044, 17.659697], [-3.556902, 5.983425, 18.693677], [1.429957, 3.625337, 18.693677], [2.86173, 5.321001, 19.757704], [-0.70843, 7.679089, 19.757704], [0.722395, 4.665199, 20.803039], [-2.849339, 7.023287, 20.803039], [2.862517, 3.218918, 0.538792], [-0.709217, 5.577006, 0.538792], [0.721608, 2.563116, 1.584127], [-2.848552, 4.921204, 1.584127], [-1.41678, 6.616868, 2.648154], [3.570079, 4.25878, 2.648154], [0.716799, 1.244161, 3.682134], [1.4365, 3.602249, 3.682134], [-1.416178, 5.308874, 4.767712], [-0.710766, 7.666962, 4.767712], [3.580911, 5.60091, 15.579038], [-1.427612, 7.958998, 15.579038], [0.703545, 3.863299, 14.423604], [-2.830489, 6.221387, 14.423604], [-1.425213, 7.945922, 13.262714], [-0.701731, 5.587834, 13.262714], [0.724181, 2.568097, 12.275909], [1.429119, 4.926185, 12.275909], [-1.421159, 6.626844, 11.177672], [-0.705785, 8.984932, 11.177672], [0.718963, 1.257273, 10.164159], [1.434337, 3.615361, 10.164159], [-1.415941, 5.31602, 9.065922], [-0.711003, 7.674108, 9.065922], [0.714909, 4.65437, 8.079118], [1.438391, 2.296283, 8.079118], [2.843667, 4.020818, 6.918227], [-0.690367, 6.378906, 6.918227], [1.440789, 2.283207, 5.762793], [-3.567734, 4.641295, 5.762793], [0.723944, 7.291419, 16.57412], [-2.850888, 4.933331, 16.57412], [2.856921, 6.639956, 17.659697], [-0.703622, 4.281868, 17.659697], [0.723342, 5.983425, 18.693677], [1.429957, 8.341513, 18.693677], [-1.418514, 5.321001, 19.757704], [-0.70843, 2.962913, 19.757704], [0.722395, 9.381375, 20.803039], [1.430905, 7.023287, 20.803039], [-1.417727, 3.218918, 0.538792], [-0.709217, 0.86083, 0.538792], [0.721608, 7.279292, 1.584127], [1.431692, 4.921204, 1.584127], [-1.41678, 1.900692, 2.648154], [-0.710165, 4.25878, 2.648154], [0.716799, 5.960337, 3.682134], [-2.843743, 3.602249, 3.682134], [2.864065, 5.308874, 4.767712], [-0.710766, 2.950786, 4.767712], [-0.699333, 5.60091, 15.579038], [-1.427612, 3.242822, 15.579038], [0.703545, 8.579475, 14.423604], [1.449755, 6.221387, 14.423604], [-1.425213, 3.229747, 13.262714], [3.578513, 5.587834, 13.262714], [0.724181, 7.284273, 12.275909], [-2.851125, 4.926185, 12.275909], [2.859085, 6.626844, 11.177672], [-0.705785, 4.268756, 11.177672], [0.718963, 5.973449, 10.164159], [-2.845907, 3.615361, 10.164159], [2.864303, 5.31602, 9.065922], [-0.711003, 2.957932, 9.065922], [-3.565335, 4.65437, 8.079118], [1.438391, 7.012458, 8.079118], [-1.436577, 4.020818, 6.918227], [-0.690367, 1.66273, 6.918227], [1.440789, 6.999383, 5.762793], [0.71251, 4.641295, 5.762793]]}, "relaxed_by_dft_angstrom": {"symbols": ["Co", "Co", "Co", "Co", "Co", "Co", "Co", "Co", "Co", "Co", "Co", "Co", "Co", "Co", "Co", "Co", "Co", "Co", "Co", "Co", "Co", "Co", "Co", "Co", "Co", "Co", "Co", "Co", "Co", "Co", "Co", "Co", "Co", "Co", "Co", "Co", "Co", "Co", "Co", "Co", "Co", "Co", "Co", "Co", "Co", "Co", "Co", "Co", "Co", "Co", "Co", "Co", "Co", "Co", "Co", "Co", "Co", "Co", "Co", "Co", "Co", "Co", "Co", "Co", "Co", "Co", "Co", "Co", "Co", "Co", "Co", "Co", "Co", "Co", "Co", "Co", "Co", "Co", "Co", "Co"], "cell": [[4.280244, 4.716176, 0.0], [-4.280244, 4.716176, 0.0], [0.0, 0.786029, 21.322806]], "positions": [[0.732962, 2.529974, 16.562484], [1.420337, 4.888062, 16.562484], [-1.426936, 6.599823, 17.658093], [-0.700009, 8.957911, 17.658093], [-3.56011, 5.962594, 18.68955], [1.433165, 3.604506, 18.68955], [2.861705, 5.31477, 19.758347], [-0.708406, 7.672858, 19.758347], [0.724321, 4.660887, 20.80102], [-2.851266, 7.018975, 20.80102], [2.864443, 3.22323, 0.540811], [-0.711144, 5.581318, 0.540811], [0.721583, 2.569347, 1.583484], [-2.848528, 4.927435, 1.583484], [-1.419988, 6.637699, 2.652281], [3.573287, 4.279611, 2.652281], [0.713186, 1.284294, 3.683738], [1.440113, 3.642382, 3.683738], [-1.40716, 5.354143, 4.779347], [-0.719785, 7.712231, 4.779347], [3.563577, 5.572901, 15.574572], [-1.410278, 7.930989, 15.574572], [0.697778, 3.814383, 14.421093], [-2.824722, 6.172471, 14.421093], [-1.410593, 7.943969, 13.262418], [-0.716351, 5.585881, 13.262418], [0.733114, 2.537089, 12.284213], [1.420186, 4.895177, 12.284213], [-1.429402, 6.611504, 11.176826], [-0.697543, 8.969592, 11.176826], [0.71072, 1.272613, 10.165005], [1.442579, 3.630701, 10.165005], [-1.407008, 5.347028, 9.057618], [-0.719936, 7.705116, 9.057618], [0.729529, 4.656324, 8.079413], [1.423771, 2.298236, 8.079413], [2.8379, 4.069734, 6.920738], [-0.6846, 6.427822, 6.920738], [1.423455, 2.311216, 5.76726], [-3.5504, 4.669304, 5.76726], [0.732962, 7.24615, 16.562484], [-2.859907, 4.888062, 16.562484], [2.853308, 6.599823, 17.658093], [-0.700009, 4.241735, 17.658093], [0.720134, 5.962594, 18.68955], [1.433165, 8.320682, 18.68955], [-1.418539, 5.31477, 19.758347], [-0.708406, 2.956682, 19.758347], [0.724321, 9.377063, 20.80102], [1.428978, 7.018975, 20.80102], [-1.415801, 3.22323, 0.540811], [-0.711144, 0.865142, 0.540811], [0.721583, 7.285523, 1.583484], [1.431716, 4.927435, 1.583484], [-1.419988, 1.921523, 2.652281], [-0.706957, 4.279611, 2.652281], [0.713186, 6.00047, 3.683738], [-2.840131, 3.642382, 3.683738], [2.873084, 5.354143, 4.779347], [-0.719785, 2.996055, 4.779347], [-0.716667, 5.572901, 15.574572], [-1.410278, 3.214813, 15.574572], [0.697778, 8.530559, 14.421093], [1.455522, 6.172471, 14.421093], [-1.410593, 3.227793, 13.262418], [3.563893, 5.585881, 13.262418], [0.733114, 7.253265, 12.284213], [-2.860058, 4.895177, 12.284213], [2.850842, 6.611504, 11.176826], [-0.697543, 4.253416, 11.176826], [0.71072, 5.988789, 10.165005], [-2.837665, 3.630701, 10.165005], [2.873236, 5.347028, 9.057618], [-0.719936, 2.98894, 9.057618], [-3.550715, 4.656324, 8.079413], [1.423771, 7.014412, 8.079413], [-1.442344, 4.069734, 6.920738], [-0.6846, 1.711646, 6.920738], [1.423455, 7.027392, 5.76726], [0.729844, 4.669304, 5.76726]]}}, {"cell": "(11-22) twin boundary with one Nb", "site": "in place of one Co, 0.1 Å from site 3, with like sites only 2.48 Å apart, 12 neighbours at 2.54–2.64 Å and the next at 3.36, -0.5 µB", "energy_from_the_grain_eV": -0.292, "dft_version": "0.2.0", "k_mesh": [5, 5, 2], "energy_eV": -409951.26687817625, "stress_GPa": [[-0.5212, -0.4778, -0.0057], [-0.4778, -1.1705, -0.0076], [-0.0057, -0.0076, -1.5941]], "total_site_moment_bohr_magnetons": 148.19, "start_made_by": "relaxation in the learned potential PET-OMat", "start_angstrom": {"symbols": ["Co", "Co", "Co", "Co", "Co", "Co", "Co", "Co", "Co", "Co", "Co", "Co", "Co", "Co", "Co", "Co", "Co", "Co", "Co", "Co", "Co", "Co", "Co", "Co", "Co", "Co", "Co", "Co", "Co", "Co", "Co", "Co", "Co", "Co", "Co", "Co", "Co", "Co", "Co", "Co", "Co", "Co", "Co", "Co", "Co", "Co", "Co", "Co", "Co", "Co", "Co", "Co", "Co", "Co", "Co", "Co", "Co", "Co", "Co", "Co", "Co", "Co", "Co", "Nb", "Co", "Co", "Co", "Co", "Co", "Co", "Co", "Co", "Co", "Co", "Co", "Co", "Co", "Co", "Co", "Co"], "cell": [[4.280244, 4.716176, 0.0], [-4.280244, 4.716176, 0.0], [0.0, 0.786029, 21.322806]], "positions": [[0.759785, 2.530129, 16.597507], [1.419195, 4.8599, 16.642356], [-1.421554, 6.605271, 17.68745], [-0.703147, 8.964596, 17.69219], [-3.561772, 5.963352, 18.717713], [1.43609, 3.597284, 18.732968], [2.860489, 5.31896, 19.781599], [-0.703689, 7.676255, 19.784718], [0.721398, 4.661015, 20.824794], [-2.849933, 7.018244, 20.825795], [2.862773, 3.225442, 0.556792], [-0.710345, 5.58301, 0.558499], [0.719974, 2.570352, 1.59729], [-2.847065, 4.927947, 1.597946], [-1.42179, 6.638763, 2.661605], [3.573895, 4.280962, 2.660765], [0.711027, 1.284674, 3.688748], [1.441585, 3.64356, 3.687651], [-1.408429, 5.355352, 4.780546], [-0.718683, 7.714201, 4.77992], [3.642834, 5.570418, 15.618562], [-1.392673, 7.960387, 15.578963], [0.629348, 3.710143, 14.4265], [-2.791748, 6.171005, 14.425115], [-1.391771, 7.978178, 13.268897], [-0.76222, 5.588513, 13.236054], [0.760862, 2.541601, 12.25994], [1.421203, 4.869864, 12.214956], [-1.423628, 6.621484, 11.157803], [-0.699376, 8.979857, 11.152636], [0.709592, 1.276945, 10.14861], [1.446125, 3.626844, 10.129791], [-1.40559, 5.355961, 9.044481], [-0.714911, 7.71228, 9.041563], [0.726993, 4.659262, 8.065735], [1.425188, 2.297707, 8.064778], [2.835758, 4.073579, 6.915381], [-0.683556, 6.431007, 6.912418], [1.424542, 2.312396, 5.760936], [-3.550969, 4.668948, 5.763843], [0.712554, 7.267392, 16.62637], [-2.844254, 4.873722, 16.605405], [2.851526, 6.600816, 17.659012], [-0.691135, 4.243756, 17.701566], [0.724076, 5.967306, 18.724112], [1.439484, 8.322873, 18.728228], [-1.418487, 5.320195, 19.78246], [-0.709825, 2.953791, 19.780899], [0.723444, 9.379264, 20.823527], [1.430329, 7.019382, 20.826283], [-1.417272, 3.224073, 0.557318], [-0.709621, 0.866605, 0.558201], [0.719297, 7.287075, 1.597255], [1.43296, 4.928496, 1.596732], [-1.421893, 1.922583, 2.661383], [-0.706005, 4.280731, 2.660934], [0.711132, 6.000865, 3.68778], [-2.83901, 3.643764, 3.687763], [2.872501, 5.354696, 4.780746], [-0.719028, 2.998168, 4.779705], [-0.764782, 5.570325, 15.610303], [-1.377656, 3.245475, 15.620121], [0.734154, 8.591292, 14.426437], [1.490233, 6.10961, 14.426662], [-1.378262, 3.2643, 13.226373], [3.644009, 5.58923, 13.227786], [0.713249, 7.27838, 12.230553], [-2.843547, 4.884407, 12.251061], [2.849502, 6.616938, 11.186672], [-0.687323, 4.259488, 11.1431], [0.716041, 5.997065, 10.140473], [-2.830305, 3.636056, 10.135145], [2.872746, 5.355132, 9.045301], [-0.721053, 2.989545, 9.044794], [-3.551424, 4.662623, 8.067988], [1.423899, 7.017316, 8.062708], [-1.443901, 4.072443, 6.914693], [-0.682739, 1.714611, 6.912765], [1.425073, 7.027072, 5.760128], [0.72855, 4.669783, 5.762461]]}, "relaxed_by_dft_angstrom": {"symbols": ["Co", "Co", "Co", "Co", "Co", "Co", "Co", "Co", "Co", "Co", "Co", "Co", "Co", "Co", "Co", "Co", "Co", "Co", "Co", "Co", "Co", "Co", "Co", "Co", "Co", "Co", "Co", "Co", "Co", "Co", "Co", "Co", "Co", "Co", "Co", "Co", "Co", "Co", "Co", "Co", "Co", "Co", "Co", "Co", "Co", "Co", "Co", "Co", "Co", "Co", "Co", "Co", "Co", "Co", "Co", "Co", "Co", "Co", "Co", "Co", "Co", "Co", "Co", "Nb", "Co", "Co", "Co", "Co", "Co", "Co", "Co", "Co", "Co", "Co", "Co", "Co", "Co", "Co", "Co", "Co"], "cell": [[4.280244, 4.716176, 0.0], [-4.280244, 4.716176, 0.0], [0.0, 0.786029, 21.322806]], "positions": [[0.767138, 2.527988, 16.605238], [1.420649, 4.851966, 16.654545], [-1.415202, 6.589724, 17.687958], [-0.702774, 8.954212, 17.703321], [-3.560947, 5.960262, 18.71681], [1.438954, 3.594237, 18.741485], [2.859829, 5.318517, 19.787608], [-0.705572, 7.667444, 19.788975], [0.717982, 4.657393, 20.824032], [-2.850362, 7.010818, 20.829412], [2.858226, 3.225618, 0.559309], [-0.710503, 5.585737, 0.563995], [0.71632, 2.573462, 1.596917], [-2.84784, 4.930624, 1.596336], [-1.42717, 6.641034, 2.662274], [3.574121, 4.281552, 2.660396], [0.707197, 1.292799, 3.689009], [1.439925, 3.652494, 3.68899], [-1.411181, 5.363354, 4.780563], [-0.720986, 7.723394, 4.780098], [3.658514, 5.559935, 15.625668], [-1.378014, 7.971035, 15.584904], [0.645799, 3.697968, 14.429258], [-2.790801, 6.170291, 14.428235], [-1.382269, 8.005612, 13.262532], [-0.766509, 5.591485, 13.233066], [0.768121, 2.54859, 12.253713], [1.417456, 4.873566, 12.203016], [-1.419471, 6.610397, 11.154364], [-0.700263, 8.974051, 11.141386], [0.709155, 1.279881, 10.149866], [1.448249, 3.6303, 10.120537], [-1.405613, 5.35448, 9.033584], [-0.722521, 7.706993, 9.033647], [0.723672, 4.651585, 8.067803], [1.421869, 2.286002, 8.062272], [2.830855, 4.0827, 6.910487], [-0.684174, 6.44197, 6.906005], [1.422077, 2.322218, 5.7571], [-3.555242, 4.679057, 5.76344], [0.712455, 7.272491, 16.636713], [-2.841193, 4.861521, 16.605507], [2.847786, 6.591181, 17.655957], [-0.693876, 4.230125, 17.710589], [0.721968, 5.962968, 18.726791], [1.442351, 8.315338, 18.735268], [-1.419508, 5.316901, 19.789923], [-0.707278, 2.942225, 19.784162], [0.718031, 9.376221, 20.824329], [1.429963, 7.017576, 20.830748], [-1.421004, 3.224656, 0.557848], [-0.711012, 0.867, 0.564149], [0.715279, 7.291453, 1.598071], [1.43161, 4.929712, 1.596987], [-1.42761, 1.924788, 2.660683], [-0.706097, 4.280453, 2.660322], [0.706504, 6.009118, 3.687759], [-2.840268, 3.653729, 3.689073], [2.86992, 5.363831, 4.779211], [-0.720868, 3.007346, 4.780996], [-0.767444, 5.557431, 15.610393], [-1.373607, 3.234437, 15.622125], [0.763203, 8.616586, 14.426437], [1.484764, 6.102786, 14.429371], [-1.373953, 3.264485, 13.230523], [3.659876, 5.588872, 13.221835], [0.710737, 7.291467, 12.224476], [-2.841649, 4.879, 12.253443], [2.843212, 6.609769, 11.191232], [-0.69107, 4.247833, 11.135596], [0.71135, 5.999033, 10.136914], [-2.829729, 3.632897, 10.130149], [2.871856, 5.358037, 9.03734], [-0.720408, 2.982078, 9.039573], [-3.557506, 4.65432, 8.071919], [1.421883, 7.011823, 8.059256], [-1.448886, 4.081787, 6.911519], [-0.685334, 1.722255, 6.907185], [1.423603, 7.037496, 5.752363], [0.726301, 4.68052, 5.760128]]}}, {"cell": "(11-22) twin boundary with one Nb", "site": "in place of one Co, 0.2 Å from site 1, with like sites only 2.31 Å apart, 11 neighbours at 2.41–2.67 Å and the next at 3.06, -0.5 µB", "energy_from_the_grain_eV": -0.237, "dft_version": "0.2.0", "k_mesh": [5, 5, 2], "energy_eV": -409951.1981163464, "stress_GPa": [[-0.3651, 0.022, 0.0756], [0.022, -1.4604, 0.2723], [0.0756, 0.2723, -1.965]], "total_site_moment_bohr_magnetons": 148.36, "start_made_by": "relaxation in the learned potential PET-OMat", "start_angstrom": {"symbols": ["Co", "Co", "Co", "Co", "Co", "Co", "Co", "Co", "Co", "Co", "Co", "Co", "Co", "Co", "Co", "Co", "Co", "Co", "Co", "Co", "Co", "Co", "Co", "Co", "Co", "Co", "Co", "Co", "Co", "Co", "Co", "Co", "Co", "Co", "Co", "Co", "Co", "Co", "Co", "Co", "Co", "Co", "Co", "Co", "Co", "Co", "Co", "Co", "Co", "Co", "Co", "Co", "Co", "Co", "Co", "Co", "Co", "Co", "Co", "Co", "Co", "Co", "Co", "Co", "Co", "Co", "Co", "Co", "Co", "Co", "Co", "Co", "Co", "Co", "Co", "Nb", "Co", "Co", "Co", "Co"], "cell": [[4.280244, 4.716176, 0.0], [-4.280244, 4.716176, 0.0], [0.0, 0.786029, 21.322806]], "positions": [[0.728792, 2.542753, 16.579145], [1.41868, 4.901561, 16.576151], [-1.428896, 6.61513, 17.66838], [-0.698237, 8.974577, 17.66577], [-3.559244, 5.97786, 18.695862], [1.437326, 3.621427, 18.693386], [2.8655, 5.330498, 19.760516], [-0.700844, 7.690458, 19.756976], [0.729965, 4.676408, 20.797388], [-2.841519, 7.039479, 20.795136], [2.875287, 3.239097, 0.532058], [-0.697666, 5.600391, 0.530635], [0.734909, 2.587453, 1.578432], [-2.833774, 4.954619, 1.565961], [-1.405289, 6.661549, 2.637733], [3.593659, 4.300868, 2.633821], [0.739974, 1.307165, 3.683211], [1.467971, 3.672078, 3.67091], [-1.389389, 5.370727, 4.744964], [-0.690546, 7.727033, 4.7706], [3.561093, 5.591175, 15.593082], [-1.418415, 7.947032, 15.59372], [0.687977, 3.808063, 14.446118], [-2.832826, 6.168601, 14.446951], [-1.420317, 7.911601, 13.287941], [-0.729655, 5.554213, 13.289119], [0.715569, 2.513315, 12.318812], [1.410685, 4.86994, 12.324629], [-1.440416, 6.578497, 11.209346], [-0.708079, 8.945159, 11.220188], [0.708726, 1.256508, 10.211839], [1.426764, 3.611952, 10.212141], [-1.39216, 5.30261, 9.066552], [-0.779998, 7.697151, 9.1192], [0.704931, 4.519939, 8.097346], [1.444777, 2.268518, 8.105349], [2.876168, 4.075406, 6.946025], [-0.777981, 6.380075, 6.881176], [1.435217, 2.368827, 5.759144], [-3.49187, 4.660491, 5.796647], [0.729314, 7.259037, 16.578175], [-2.861728, 4.901435, 16.576092], [2.851108, 6.615049, 17.668279], [-0.698641, 4.258023, 17.665197], [0.720856, 5.977046, 18.69546], [1.437148, 8.337648, 18.693337], [-1.414856, 5.330976, 19.760323], [-0.701517, 2.974122, 19.756895], [0.731129, 9.395366, 20.797324], [1.438874, 7.037019, 20.792924], [-1.406647, 3.239082, 0.533884], [-0.698164, 0.886543, 0.53204], [0.736293, 7.303248, 1.566034], [1.452002, 4.943687, 1.561281], [-1.402705, 1.936273, 2.646813], [-0.688894, 4.295525, 2.624775], [0.721501, 6.001131, 3.632467], [-2.824916, 3.683212, 3.63937], [2.930152, 5.348207, 4.764995], [-0.67387, 3.036066, 4.751402], [-0.71928, 5.591316, 15.593167], [-1.419007, 3.230547, 15.591745], [0.687634, 8.526559, 14.4445], [1.444302, 6.168601, 14.444618], [-1.422211, 3.195849, 13.286298], [3.547418, 5.562596, 13.290426], [0.719971, 7.22948, 12.316281], [-2.873645, 4.874417, 12.321272], [2.829221, 6.585792, 11.191406], [-0.719553, 4.220002, 11.208316], [0.688316, 5.939365, 10.226685], [-2.854066, 3.630867, 10.218727], [2.878805, 5.292176, 9.106566], [-0.709908, 2.939282, 9.104527], [-3.569243, 4.720194, 8.126053], [1.348494, 6.980562, 7.97177], [-1.389564, 4.068826, 6.875051], [-0.611966, 1.715251, 6.870018], [1.484882, 7.038773, 5.597578], [0.779155, 4.742948, 5.780598]]}, "relaxed_by_dft_angstrom": {"symbols": ["Co", "Co", "Co", "Co", "Co", "Co", "Co", "Co", "Co", "Co", "Co", "Co", "Co", "Co", "Co", "Co", "Co", "Co", "Co", "Co", "Co", "Co", "Co", "Co", "Co", "Co", "Co", "Co", "Co", "Co", "Co", "Co", "Co", "Co", "Co", "Co", "Co", "Co", "Co", "Co", "Co", "Co", "Co", "Co", "Co", "Co", "Co", "Co", "Co", "Co", "Co", "Co", "Co", "Co", "Co", "Co", "Co", "Co", "Co", "Co", "Co", "Co", "Co", "Co", "Co", "Co", "Co", "Co", "Co", "Co", "Co", "Co", "Co", "Co", "Co", "Nb", "Co", "Co", "Co", "Co"], "cell": [[4.280244, 4.716176, 0.0], [-4.280244, 4.716176, 0.0], [0.0, 0.786029, 21.322806]], "positions": [[0.719817, 2.540006, 16.579702], [1.412088, 4.899384, 16.575351], [-1.442052, 6.613113, 17.665564], [-0.700821, 8.980044, 17.666882], [-3.57348, 5.992547, 18.697362], [1.437936, 3.639469, 18.69609], [2.8531, 5.343638, 19.764444], [-0.704431, 7.703799, 19.753465], [0.711877, 4.685156, 20.792781], [-2.846694, 7.057368, 20.792427], [2.859896, 3.257188, 0.520038], [-0.699631, 5.631622, 0.527967], [0.716102, 2.620246, 1.582655], [-2.838492, 5.003494, 1.565025], [-1.418783, 6.703037, 2.615173], [3.586499, 4.340444, 2.623032], [0.734446, 1.350442, 3.693393], [1.47559, 3.719551, 3.665688], [-1.417122, 5.397834, 4.69613], [-0.690592, 7.739293, 4.779169], [3.558352, 5.601471, 15.596109], [-1.425879, 7.958807, 15.605486], [0.681794, 3.783964, 14.454189], [-2.827708, 6.149996, 14.453324], [-1.413874, 7.880127, 13.296855], [-0.721088, 5.544473, 13.282462], [0.735906, 2.492541, 12.325844], [1.415414, 4.84596, 12.350783], [-1.414346, 6.562378, 11.196831], [-0.703581, 8.92541, 11.237207], [0.734944, 1.205796, 10.241455], [1.417851, 3.583543, 10.226624], [-1.318296, 5.242058, 9.072155], [-0.777578, 7.676526, 9.115408], [0.76264, 4.40425, 8.050274], [1.46293, 2.190851, 8.133515], [2.936782, 4.059471, 6.931392], [-0.855776, 6.320821, 6.851526], [1.394363, 2.506565, 5.795752], [-3.44235, 4.692887, 5.82096], [0.720063, 7.255995, 16.581493], [-2.868766, 4.899369, 16.576589], [2.83694, 6.612517, 17.670063], [-0.7002, 4.262144, 17.667873], [0.706316, 5.98781, 18.695517], [1.435116, 8.357489, 18.698793], [-1.42767, 5.346019, 19.760352], [-0.706134, 2.988505, 19.754084], [0.717277, 9.41016, 20.796104], [1.432737, 7.049937, 20.783139], [-1.424472, 3.253005, 0.524104], [-0.701768, 0.923206, 0.528513], [0.727734, 7.332057, 1.556723], [1.453225, 4.975435, 1.551361], [-1.420607, 1.964072, 2.654885], [-0.699066, 4.324802, 2.601277], [0.703285, 6.013915, 3.60893], [-2.850441, 3.730309, 3.624908], [2.945705, 5.357898, 4.778204], [-0.679439, 3.090912, 4.715137], [-0.72167, 5.596433, 15.594459], [-1.42954, 3.23913, 15.609221], [0.67977, 8.502486, 14.449656], [1.448986, 6.151039, 14.451608], [-1.408053, 3.16464, 13.305058], [3.562837, 5.544856, 13.287633], [0.736616, 7.217629, 12.325612], [-2.858408, 4.84546, 12.335787], [2.838999, 6.559658, 11.200744], [-0.719431, 4.188494, 11.223255], [0.721365, 5.890351, 10.252135], [-2.857191, 3.596597, 10.206394], [2.883675, 5.253295, 9.121161], [-0.705896, 2.872825, 9.125244], [-3.537355, 4.699444, 8.157496], [1.319103, 6.889568, 7.946034], [-1.35671, 4.014784, 6.882028], [-0.609682, 1.704523, 6.877065], [1.503169, 7.08421, 5.551306], [0.75687, 4.835755, 5.744595]]}}, {"cell": "(11-22) twin boundary with one Nb", "site": "in place of one Co, 0.1 Å from site 2, with like sites only 2.46 Å apart, 12 neighbours at 2.49–2.70 Å and the next at 3.40, -0.5 µB", "energy_from_the_grain_eV": -0.19, "dft_version": "0.2.0", "k_mesh": [5, 5, 2], "energy_eV": -409951.1157572756, "stress_GPa": [[-0.1564, 0.0569, -0.0177], [0.0569, -1.817, 0.1309], [-0.0177, 0.1309, -2.7493]], "total_site_moment_bohr_magnetons": 148.96, "start_made_by": "relaxation in the learned potential PET-OMat", "start_angstrom": {"symbols": ["Co", "Co", "Co", "Co", "Co", "Co", "Co", "Co", "Co", "Co", "Co", "Co", "Co", "Co", "Co", "Co", "Co", "Co", "Co", "Nb", "Co", "Co", "Co", "Co", "Co", "Co", "Co", "Co", "Co", "Co", "Co", "Co", "Co", "Co", "Co", "Co", "Co", "Co", "Co", "Co", "Co", "Co", "Co", "Co", "Co", "Co", "Co", "Co", "Co", "Co", "Co", "Co", "Co", "Co", "Co", "Co", "Co", "Co", "Co", "Co", "Co", "Co", "Co", "Co", "Co", "Co", "Co", "Co", "Co", "Co", "Co", "Co", "Co", "Co", "Co", "Co", "Co", "Co", "Co", "Co"], "cell": [[4.280244, 4.716176, 0.0], [-4.280244, 4.716176, 0.0], [0.0, 0.786029, 21.322806]], "positions": [[0.731574, 2.538201, 16.563525], [1.421335, 4.897328, 16.562595], [-1.428833, 6.61086, 17.653647], [-0.698002, 8.970532, 17.651401], [-3.561351, 5.974218, 18.682918], [1.435904, 3.616729, 18.679521], [2.860838, 5.329979, 19.743436], [-0.70512, 7.688682, 19.740705], [0.72661, 4.671504, 20.78291], [-2.843859, 7.033474, 20.782823], [2.870456, 3.238617, 0.513957], [-0.69816, 5.594248, 0.503811], [0.726831, 2.584944, 1.560619], [-2.850041, 4.941012, 1.556392], [-1.42913, 6.631839, 2.576156], [3.58075, 4.338153, 2.587092], [0.746185, 1.300146, 3.691081], [1.40667, 3.672968, 3.642679], [-1.407022, 5.308518, 4.787579], [-0.711212, 7.726783, 4.796669], [3.565501, 5.585012, 15.579576], [-1.414643, 7.941214, 15.580087], [0.69543, 3.807438, 14.430336], [-2.826659, 6.164854, 14.429964], [-1.412129, 7.918051, 13.27664], [-0.720094, 5.561539, 13.27677], [0.730626, 2.513049, 12.304152], [1.418525, 4.872133, 12.302463], [-1.432394, 6.584644, 11.199552], [-0.699037, 8.942157, 11.20223], [0.706543, 1.241676, 10.195196], [1.440406, 3.603446, 10.190104], [-1.413243, 5.309125, 9.100362], [-0.722861, 7.68084, 9.092602], [0.726724, 4.61582, 8.103516], [1.427293, 2.25634, 8.125863], [2.811255, 4.095314, 7.005565], [-0.701944, 6.38161, 7.009809], [1.347811, 2.365949, 5.826085], [-3.472609, 4.75111, 5.831687], [0.731267, 7.254426, 16.563611], [-2.859086, 4.897343, 16.562874], [2.851584, 6.611664, 17.654217], [-0.697107, 4.25445, 17.650811], [0.719383, 5.97461, 18.682376], [1.435442, 8.333608, 18.679683], [-1.419266, 5.326852, 19.743316], [-0.704731, 2.974271, 19.741582], [0.725005, 9.389872, 20.787022], [1.431572, 7.040736, 20.783736], [-1.415157, 3.241957, 0.523566], [-0.706239, 0.891496, 0.50718], [0.722376, 7.305859, 1.586536], [1.445435, 4.945536, 1.543815], [-1.393323, 1.952272, 2.630016], [-0.693567, 4.321379, 2.626635], [0.774372, 5.987066, 3.637813], [-2.786222, 3.675777, 3.649955], [2.892739, 5.440957, 4.773778], [-0.69132, 3.025874, 4.768351], [-0.715192, 5.585039, 15.579169], [-1.414801, 3.225125, 15.581053], [0.694989, 8.522579, 14.430519], [1.454517, 6.164324, 14.429844], [-1.411204, 3.201165, 13.278735], [3.560915, 5.560105, 13.276725], [0.728944, 7.228637, 12.30411], [-2.859956, 4.869916, 12.30354], [2.846607, 6.58627, 11.204115], [-0.698146, 4.224717, 11.202965], [0.70558, 5.956677, 10.185601], [-2.839621, 3.59498, 10.193601], [2.871632, 5.329832, 9.100923], [-0.722812, 2.96132, 9.090231], [-3.551527, 4.615481, 8.11689], [1.415417, 6.982415, 8.097736], [-1.407732, 4.046558, 6.948771], [-0.684247, 1.685857, 6.956479], [1.496309, 7.046001, 5.803273], [0.761291, 4.739223, 5.761775]]}, "relaxed_by_dft_angstrom": {"symbols": ["Co", "Co", "Co", "Co", "Co", "Co", "Co", "Co", "Co", "Co", "Co", "Co", "Co", "Co", "Co", "Co", "Co", "Co", "Co", "Nb", "Co", "Co", "Co", "Co", "Co", "Co", "Co", "Co", "Co", "Co", "Co", "Co", "Co", "Co", "Co", "Co", "Co", "Co", "Co", "Co", "Co", "Co", "Co", "Co", "Co", "Co", "Co", "Co", "Co", "Co", "Co", "Co", "Co", "Co", "Co", "Co", "Co", "Co", "Co", "Co", "Co", "Co", "Co", "Co", "Co", "Co", "Co", "Co", "Co", "Co", "Co", "Co", "Co", "Co", "Co", "Co", "Co", "Co", "Co", "Co"], "cell": [[4.280244, 4.716176, 0.0], [-4.280244, 4.716176, 0.0], [0.0, 0.786029, 21.322806]], "positions": [[0.741665, 2.646792, 16.578258], [1.402278, 5.01071, 16.581228], [-1.423738, 6.72355, 17.649205], [-0.705648, 9.090343, 17.654967], [-3.567049, 6.101633, 18.693183], [1.438438, 3.733017, 18.678728], [2.855708, 5.455181, 19.748984], [-0.710344, 7.809306, 19.738327], [0.722028, 4.780099, 20.77111], [-2.843054, 7.156853, 20.78401], [2.867956, 3.366494, 0.509396], [-0.692359, 5.713255, 0.486495], [0.726822, 2.733662, 1.568766], [-2.853607, 5.071831, 1.54425], [-1.421422, 6.750516, 2.552696], [3.568905, 4.474601, 2.584394], [0.786015, 1.404176, 3.685036], [1.377088, 3.791522, 3.640528], [-1.360261, 5.383403, 4.767315], [-0.750413, 7.809066, 4.765721], [3.55299, 5.754286, 15.562795], [-1.410017, 8.11699, 15.570449], [0.712847, 3.741204, 14.42689], [-2.849523, 6.098669, 14.427002], [-1.389134, 7.657895, 13.295509], [-0.736408, 5.313045, 13.278408], [0.737886, 2.325796, 12.305569], [1.415916, 4.685231, 12.303218], [-1.418905, 6.373293, 11.20434], [-0.709254, 8.72967, 11.216516], [0.731297, 1.019007, 10.204643], [1.416681, 3.389543, 10.197933], [-1.383953, 5.095789, 9.11442], [-0.741447, 7.466401, 9.117542], [0.781012, 4.341135, 8.086562], [1.374509, 1.980949, 8.116749], [2.896107, 3.970779, 7.027289], [-0.794488, 6.278114, 6.988378], [1.24271, 2.575179, 5.889806], [-3.401152, 4.949891, 5.857169], [0.740124, 7.362084, 16.57888], [-2.876595, 5.008632, 16.58122], [2.856884, 6.725353, 17.651784], [-0.704903, 4.372764, 17.653415], [0.712912, 6.101966, 18.694227], [1.437759, 8.450335, 18.67862], [-1.42455, 5.45027, 19.745813], [-0.708685, 3.096383, 19.739112], [0.720913, 9.498862, 20.774057], [1.434574, 7.163748, 20.782486], [-1.419568, 3.363693, 0.516238], [-0.699904, 1.008908, 0.495865], [0.71804, 7.451889, 1.595809], [1.444086, 5.0807, 1.531968], [-1.385345, 2.075906, 2.609358], [-0.702361, 4.455863, 2.59907], [0.791976, 6.098175, 3.631203], [-2.80088, 3.783104, 3.636465], [2.925659, 5.539533, 4.764124], [-0.717999, 3.104545, 4.725877], [-0.728454, 5.753954, 15.558936], [-1.408369, 3.398166, 15.570133], [0.713393, 8.452996, 14.429017], [1.435273, 6.095369, 14.425469], [-1.386685, 2.945346, 13.294264], [3.541809, 5.305311, 13.284944], [0.737061, 7.043467, 12.307058], [-2.859814, 4.683556, 12.312314], [2.863097, 6.379143, 11.21542], [-0.71231, 4.01566, 11.207499], [0.733808, 5.744927, 10.196086], [-2.864642, 3.383431, 10.196786], [2.896345, 5.10794, 9.14144], [-0.74817, 2.743442, 9.111732], [-3.48793, 4.327811, 8.081318], [1.355489, 6.692497, 8.066995], [-1.304047, 3.934407, 6.938668], [-0.773272, 1.56507, 6.968176], [1.447541, 7.254228, 5.807854], [0.844101, 4.943971, 5.791524]]}}, {"cell": "clean (10-13) twin boundary", "dft_version": "0.2.0", "k_mesh": [5, 4, 2], "energy_eV": -492624.10364061885, "stress_GPa": [[1.2645, -0.041, 0.0491], [-0.041, -0.2056, 0.6245], [0.0491, 0.6245, -1.3736]], "total_site_moment_bohr_magnetons": 182.85, "start_made_by": "relaxation in the learned potential PET-OMat", "start_angstrom": {"symbols": ["Co", "Co", "Co", "Co", "Co", "Co", "Co", "Co", "Co", "Co", "Co", "Co", "Co", "Co", "Co", "Co", "Co", "Co", "Co", "Co", "Co", "Co", "Co", "Co", "Co", "Co", "Co", "Co", "Co", "Co", "Co", "Co", "Co", "Co", "Co", "Co", "Co", "Co", "Co", "Co", "Co", "Co", "Co", "Co", "Co", "Co", "Co", "Co", "Co", "Co", "Co", "Co", "Co", "Co", "Co", "Co", "Co", "Co", "Co", "Co", "Co", "Co", "Co", "Co", "Co", "Co", "Co", "Co", "Co", "Co", "Co", "Co", "Co", "Co", "Co", "Co", "Co", "Co", "Co", "Co", "Co", "Co", "Co", "Co", "Co", "Co", "Co", "Co", "Co", "Co", "Co", "Co", "Co", "Co", "Co", "Co"], "cell": [[7.4136, -0.0, -0.0], [-1.2356, 7.573413, -0.0], [-1.215007, 3.408036, 18.323157]], "positions": [[-0.071308, 6.622977, 14.481164], [2.400143, 10.134631, 14.23582], [1.165683, 8.470798, 15.61734], [-0.070311, 4.372035, 15.399248], [2.402095, 10.296046, 16.721732], [1.16606, 6.199172, 16.549107], [-0.068477, 4.54036, 17.865821], [-0.068237, 8.03134, 17.679883], [2.383431, 2.960263, 0.669732], [2.383671, 6.451243, 0.483794], [1.149134, 4.792431, 1.800508], [-0.086902, 0.695556, 1.627882], [2.385504, 6.619567, 2.950367], [1.149511, 2.520805, 2.732275], [-0.084949, 0.856972, 4.113794], [2.386501, 4.368625, 3.86845], [3.635179, 8.303129, 13.210129], [1.162331, 4.779273, 13.293184], [-0.075213, 2.949952, 12.064503], [-0.074289, 6.498415, 12.054003], [1.15883, 4.775444, 10.830948], [1.159183, 8.288173, 10.879035], [2.392717, 6.615387, 9.615849], [1.15929, 2.550564, 9.904503], [1.155904, 8.441039, 8.445111], [-0.077523, 4.376215, 8.733765], [1.156011, 2.70343, 7.470579], [1.156364, 6.216159, 7.518666], [2.389483, 4.493188, 6.295611], [2.390407, 8.041651, 6.285111], [1.152863, 6.21233, 5.05643], [1.151215, 2.688474, 5.139485], [2.399892, 6.622977, 14.481164], [4.871343, 10.134631, 14.23582], [3.636883, 8.470798, 15.61734], [2.400889, 4.372035, 15.399248], [4.873295, 10.296046, 16.721732], [3.63726, 6.199172, 16.549107], [2.402723, 4.54036, 17.865821], [2.402963, 8.03134, 17.679883], [4.854631, 2.960263, 0.669732], [4.854871, 6.451243, 0.483794], [3.620334, 4.792431, 1.800508], [2.384298, 0.695556, 1.627882], [4.856704, 6.619567, 2.950367], [3.620711, 2.520805, 2.732275], [2.386251, 0.856972, 4.113794], [4.857701, 4.368625, 3.86845], [-1.307221, 8.303129, 13.210129], [3.633531, 4.779273, 13.293184], [2.395987, 2.949952, 12.064503], [2.396911, 6.498415, 12.054003], [3.63003, 4.775444, 10.830948], [3.630383, 8.288173, 10.879035], [4.863917, 6.615387, 9.615849], [3.63049, 2.550564, 9.904503], [3.627104, 8.441039, 8.445111], [2.393677, 4.376215, 8.733765], [3.627211, 2.70343, 7.470579], [3.627564, 6.216159, 7.518666], [4.860683, 4.493188, 6.295611], [4.861607, 8.041651, 6.285111], [3.624063, 6.21233, 5.05643], [3.622415, 2.688474, 5.139485], [4.871092, 6.622977, 14.481164], [-0.071057, 10.134631, 14.23582], [-1.305517, 8.470798, 15.61734], [4.872089, 4.372035, 15.399248], [-0.069105, 10.296046, 16.721732], [-1.30514, 6.199172, 16.549107], [4.873923, 4.54036, 17.865821], [4.874163, 8.03134, 17.679883], [-0.087769, 2.960263, 0.669732], [-0.087529, 6.451243, 0.483794], [6.091534, 4.792431, 1.800508], [4.855498, 0.695556, 1.627882], [-0.085696, 6.619567, 2.950367], [6.091911, 2.520805, 2.732275], [4.857451, 0.856972, 4.113794], [-0.084699, 4.368625, 3.86845], [1.163979, 8.303129, 13.210129], [6.104731, 4.779273, 13.293184], [4.867187, 2.949952, 12.064503], [4.868111, 6.498415, 12.054003], [6.10123, 4.775444, 10.830948], [-1.312017, 8.288173, 10.879035], [-0.078483, 6.615387, 9.615849], [6.10169, 2.550564, 9.904503], [-1.315296, 8.441039, 8.445111], [4.864877, 4.376215, 8.733765], [6.098411, 2.70343, 7.470579], [6.098764, 6.216159, 7.518666], [-0.081717, 4.493188, 6.295611], [-0.080793, 8.041651, 6.285111], [6.095263, 6.21233, 5.05643], [6.093615, 2.688474, 5.139485]]}, "relaxed_by_dft_angstrom": {"symbols": ["Co", "Co", "Co", "Co", "Co", "Co", "Co", "Co", "Co", "Co", "Co", "Co", "Co", "Co", "Co", "Co", "Co", "Co", "Co", "Co", "Co", "Co", "Co", "Co", "Co", "Co", "Co", "Co", "Co", "Co", "Co", "Co", "Co", "Co", "Co", "Co", "Co", "Co", "Co", "Co", "Co", "Co", "Co", "Co", "Co", "Co", "Co", "Co", "Co", "Co", "Co", "Co", "Co", "Co", "Co", "Co", "Co", "Co", "Co", "Co", "Co", "Co", "Co", "Co", "Co", "Co", "Co", "Co", "Co", "Co", "Co", "Co", "Co", "Co", "Co", "Co", "Co", "Co", "Co", "Co", "Co", "Co", "Co", "Co", "Co", "Co", "Co", "Co", "Co", "Co", "Co", "Co", "Co", "Co", "Co", "Co"], "cell": [[7.4136, 0.0, 0.0], [-1.2356, 7.573413, 0.0], [-1.215007, 3.408036, 18.323157]], "positions": [[-0.06932, 6.64885, 14.47396], [2.400984, 10.188951, 14.239893], [1.166637, 8.493924, 15.610114], [-0.069882, 4.396785, 15.414468], [2.402877, 10.306472, 16.720107], [1.166482, 6.215333, 16.553379], [-0.067511, 4.54457, 17.866509], [-0.068581, 8.035026, 17.674411], [2.383775, 2.956576, 0.675203], [2.382705, 6.447033, 0.483105], [1.148712, 4.776269, 1.796236], [-0.087683, 0.68513, 1.629508], [2.385076, 6.594818, 2.935146], [1.148557, 2.497679, 2.739501], [-0.08579, 0.802652, 4.109722], [2.384514, 4.342753, 3.875654], [3.637808, 8.35349, 13.205769], [1.164238, 4.825351, 13.292336], [-0.073833, 2.960245, 12.063854], [-0.073758, 6.544958, 12.053278], [1.159217, 4.806254, 10.841246], [1.15712, 8.32475, 10.874947], [2.392562, 6.612077, 9.636264], [1.158405, 2.586865, 9.895426], [1.156789, 8.404738, 8.454189], [-0.077368, 4.379525, 8.713351], [1.158074, 2.666853, 7.474667], [1.155977, 6.185349, 7.508368], [2.388952, 4.446644, 6.296336], [2.389027, 8.031358, 6.285761], [1.150956, 6.166251, 5.057279], [1.148586, 2.638112, 5.143846], [2.40188, 6.64885, 14.47396], [4.872184, 10.188951, 14.239893], [3.637837, 8.493924, 15.610114], [2.401318, 4.396785, 15.414468], [4.874077, 10.306472, 16.720107], [3.637682, 6.215333, 16.553379], [2.403689, 4.54457, 17.866509], [2.402619, 8.035026, 17.674411], [4.854975, 2.956576, 0.675203], [4.853905, 6.447033, 0.483105], [3.619912, 4.776269, 1.796236], [2.383517, 0.68513, 1.629508], [4.856276, 6.594818, 2.935146], [3.619757, 2.497679, 2.739501], [2.38541, 0.802652, 4.109722], [4.855714, 4.342753, 3.875654], [-1.304592, 8.35349, 13.205769], [3.635438, 4.825351, 13.292336], [2.397367, 2.960245, 12.063854], [2.397442, 6.544958, 12.053278], [3.630417, 4.806254, 10.841246], [3.62832, 8.32475, 10.874947], [4.863762, 6.612077, 9.636264], [3.629605, 2.586865, 9.895426], [3.627989, 8.404738, 8.454189], [2.393832, 4.379525, 8.713351], [3.629274, 2.666853, 7.474667], [3.627177, 6.185349, 7.508368], [4.860152, 4.446644, 6.296336], [4.860227, 8.031358, 6.285761], [3.622156, 6.166251, 5.057279], [3.619786, 2.638112, 5.143846], [4.87308, 6.64885, 14.47396], [-0.070216, 10.188951, 14.239893], [-1.304563, 8.493924, 15.610114], [4.872518, 4.396785, 15.414468], [-0.068323, 10.306472, 16.720107], [-1.304718, 6.215333, 16.553379], [4.874889, 4.54457, 17.866509], [4.873819, 8.035026, 17.674411], [-0.087425, 2.956576, 0.675203], [-0.088495, 6.447033, 0.483105], [6.091112, 4.776269, 1.796236], [4.854717, 0.68513, 1.629508], [-0.086124, 6.594818, 2.935146], [6.090957, 2.497679, 2.739501], [4.85661, 0.802652, 4.109722], [-0.086686, 4.342753, 3.875654], [1.166608, 8.35349, 13.205769], [6.106638, 4.825351, 13.292336], [4.868567, 2.960245, 12.063854], [4.868642, 6.544958, 12.053278], [6.101617, 4.806254, 10.841246], [-1.31408, 8.32475, 10.874947], [-0.078638, 6.612077, 9.636264], [6.100805, 2.586865, 9.895426], [-1.314411, 8.404738, 8.454189], [4.865032, 4.379525, 8.713351], [6.100474, 2.666853, 7.474667], [6.098377, 6.185349, 7.508368], [-0.082248, 4.446644, 6.296336], [-0.082173, 8.031358, 6.285761], [6.093356, 6.166251, 5.057279], [6.090986, 2.638112, 5.143846]]}}, {"cell": "(10-13) twin boundary with one Nb", "site": "in place of one Co, 0.1 Å from site 4, with like sites only 2.47 Å apart, 12 neighbours at 2.52–2.67 Å and the next at 3.39, -0.5 µB", "energy_from_the_grain_eV": -0.429, "dft_version": "0.2.0", "k_mesh": [5, 4, 2], "energy_eV": -492055.96943748713, "stress_GPa": [[-0.1631, -0.021, 0.0252], [-0.021, -1.2243, 0.6826], [0.0252, 0.6826, -2.8258]], "total_site_moment_bohr_magnetons": 178.32, "start_made_by": "relaxation in the learned potential PET-OMat", "start_angstrom": {"symbols": ["Co", "Co", "Co", "Co", "Co", "Co", "Co", "Co", "Co", "Co", "Co", "Co", "Co", "Co", "Co", "Co", "Co", "Co", "Co", "Co", "Co", "Co", "Co", "Co", "Co", "Co", "Co", "Co", "Co", "Nb", "Co", "Co", "Co", "Co", "Co", "Co", "Co", "Co", "Co", "Co", "Co", "Co", "Co", "Co", "Co", "Co", "Co", "Co", "Co", "Co", "Co", "Co", "Co", "Co", "Co", "Co", "Co", "Co", "Co", "Co", "Co", "Co", "Co", "Co", "Co", "Co", "Co", "Co", "Co", "Co", "Co", "Co", "Co", "Co", "Co", "Co", "Co", "Co", "Co", "Co", "Co", "Co", "Co", "Co", "Co", "Co", "Co", "Co", "Co", "Co", "Co", "Co", "Co", "Co", "Co", "Co"], "cell": [[7.4136, 0.0, 0.0], [-1.2356, 7.573413, 0.0], [-1.215007, 3.408036, 18.323157]], "positions": [[-0.06606, 6.655444, 14.482696], [2.404075, 10.194921, 14.250182], [1.169218, 8.499737, 15.619389], [-0.067055, 4.40213, 15.419937], [2.404345, 10.312027, 16.723832], [1.168703, 6.220665, 16.555319], [-0.067258, 4.549885, 17.862297], [-0.067476, 8.039728, 17.673279], [2.383128, 2.962455, 0.670256], [2.383409, 6.449799, 0.481305], [1.146279, 4.782885, 1.788363], [-0.084665, 0.689694, 1.62498], [2.385232, 6.602829, 2.941286], [1.14296, 2.508882, 2.730672], [-0.084053, 0.79335, 4.108473], [2.366636, 4.357334, 3.855764], [3.642454, 8.357319, 13.228439], [1.166257, 4.830971, 13.304451], [-0.072269, 2.965138, 12.079356], [-0.07323, 6.549555, 12.06917], [1.157688, 4.814237, 10.857829], [1.152729, 8.330021, 10.909538], [2.392145, 6.625412, 9.641807], [1.152503, 2.596885, 9.913699], [1.129451, 8.424836, 8.535299], [-0.079175, 4.362971, 8.718854], [1.178033, 2.647797, 7.47286], [1.131454, 6.15895, 7.54329], [2.383878, 4.475656, 6.301265], [2.389784, 8.135267, 6.291205], [1.12639, 6.13813, 5.032468], [1.167521, 2.615308, 5.154865], [2.405535, 6.652708, 14.483674], [4.875235, 10.194154, 14.248478], [3.639407, 8.499571, 15.619732], [2.403651, 4.401354, 15.419107], [4.876134, 10.311421, 16.720288], [3.640941, 6.220105, 16.555466], [2.40485, 4.551449, 17.860423], [2.404415, 8.038595, 17.67548], [4.857184, 2.963049, 0.669563], [4.856956, 6.449696, 0.477587], [3.619384, 4.783957, 1.790266], [2.384604, 0.686892, 1.608535], [4.860072, 6.597725, 2.919298], [3.620708, 2.499908, 2.725792], [2.359483, 0.818372, 4.037275], [4.874593, 4.353354, 3.853992], [-1.299729, 8.35974, 13.211837], [3.637976, 4.830785, 13.303684], [2.397123, 2.96798, 12.078666], [2.398413, 6.547276, 12.065952], [3.63026, 4.815162, 10.856346], [3.624328, 8.33174, 10.913596], [4.865348, 6.617459, 9.660025], [3.628831, 2.588615, 9.912599], [3.65434, 8.4258, 8.535699], [2.376627, 4.395656, 8.742936], [3.626896, 2.765562, 7.530588], [3.647485, 6.156543, 7.544922], [4.868733, 4.441407, 6.300372], [4.912055, 7.985408, 6.289867], [3.642851, 6.135581, 5.030433], [3.615295, 2.741564, 5.092949], [4.877657, 6.654925, 14.483151], [-0.067174, 10.194008, 14.248704], [-1.302081, 8.500133, 15.6131], [4.874741, 4.402054, 15.419951], [-0.066393, 10.31155, 16.722427], [-1.301675, 6.221196, 16.554186], [4.879083, 4.549371, 17.86301], [4.87688, 8.03882, 17.671602], [-0.085824, 2.959974, 0.668367], [-0.088572, 6.45177, 0.476925], [6.094834, 4.7771, 1.784547], [4.854374, 0.687546, 1.60574], [-0.089353, 6.587317, 2.923211], [6.097942, 2.503246, 2.728177], [4.881317, 0.817771, 4.03654], [-0.089321, 4.32541, 3.879039], [1.173668, 8.358186, 13.226435], [6.109341, 4.831003, 13.305973], [4.869972, 2.968175, 12.07932], [4.871087, 6.548495, 12.068556], [6.104679, 4.808448, 10.86178], [-1.313536, 8.328885, 10.884392], [-0.081983, 6.604671, 9.656857], [6.105738, 2.590849, 9.916398], [-1.312112, 8.395069, 8.460477], [4.884921, 4.39048, 8.743455], [6.084675, 2.640951, 7.47421], [6.101271, 6.167113, 7.526038], [-0.084989, 4.428308, 6.29956], [-0.133758, 7.992584, 6.288905], [6.096239, 6.148742, 5.048429], [6.070083, 2.608017, 5.152961]]}, "relaxed_by_dft_angstrom": {"symbols": ["Co", "Co", "Co", "Co", "Co", "Co", "Co", "Co", "Co", "Co", "Co", "Co", "Co", "Co", "Co", "Co", "Co", "Co", "Co", "Co", "Co", "Co", "Co", "Co", "Co", "Co", "Co", "Co", "Co", "Nb", "Co", "Co", "Co", "Co", "Co", "Co", "Co", "Co", "Co", "Co", "Co", "Co", "Co", "Co", "Co", "Co", "Co", "Co", "Co", "Co", "Co", "Co", "Co", "Co", "Co", "Co", "Co", "Co", "Co", "Co", "Co", "Co", "Co", "Co", "Co", "Co", "Co", "Co", "Co", "Co", "Co", "Co", "Co", "Co", "Co", "Co", "Co", "Co", "Co", "Co", "Co", "Co", "Co", "Co", "Co", "Co", "Co", "Co", "Co", "Co", "Co", "Co", "Co", "Co", "Co", "Co"], "cell": [[7.4136, 0.0, 0.0], [-1.2356, 7.573413, 0.0], [-1.215007, 3.408036, 18.323157]], "positions": [[-0.06586, 6.648656, 14.48366], [2.404456, 10.189288, 14.250762], [1.169387, 8.495587, 15.620795], [-0.066663, 4.398274, 15.420094], [2.404463, 10.310051, 16.724068], [1.167881, 6.216952, 16.557769], [-0.068142, 4.548993, 17.859125], [-0.067829, 8.038409, 17.67395], [2.382983, 2.961563, 0.670575], [2.383765, 6.447116, 0.484343], [1.146906, 4.786182, 1.782307], [-0.08449, 0.690917, 1.630632], [2.387915, 6.616104, 2.941467], [1.142142, 2.513177, 2.728757], [-0.083315, 0.79915, 4.111434], [2.364616, 4.364202, 3.847879], [3.641702, 8.346979, 13.238895], [1.166941, 4.820142, 13.299732], [-0.072401, 2.954449, 12.08141], [-0.074685, 6.542285, 12.073135], [1.157696, 4.805733, 10.86247], [1.148851, 8.326939, 10.918242], [2.394069, 6.631118, 9.637986], [1.149965, 2.594937, 9.916309], [1.134002, 8.440946, 8.546391], [-0.080572, 4.360658, 8.719847], [1.185555, 2.651868, 7.474421], [1.122555, 6.167922, 7.539847], [2.37678, 4.507066, 6.302019], [2.391172, 8.132482, 6.287883], [1.118924, 6.148123, 5.03582], [1.179997, 2.619321, 5.153484], [2.40521, 6.64377, 14.483103], [4.876563, 10.187388, 14.248615], [3.638708, 8.494274, 15.621453], [2.403129, 4.396957, 15.420719], [4.876736, 10.310445, 16.714534], [3.6405, 6.215656, 16.55813], [2.405069, 4.553465, 17.854735], [2.404087, 8.036837, 17.676241], [4.857503, 2.962804, 0.668878], [4.858219, 6.448784, 0.4777], [3.619314, 4.788562, 1.7898], [2.383154, 0.687219, 1.602633], [4.859845, 6.602075, 2.91383], [3.621165, 2.49592, 2.730825], [2.3603, 0.833628, 4.029661], [4.879457, 4.356555, 3.849926], [-1.298039, 8.350907, 13.21281], [3.638403, 4.819756, 13.300146], [2.399122, 2.958816, 12.076812], [2.398496, 6.537404, 12.064694], [3.628963, 4.808578, 10.858458], [3.623841, 8.331739, 10.923691], [4.861179, 6.617411, 9.662863], [3.62641, 2.579834, 9.906014], [3.64912, 8.446567, 8.547395], [2.373594, 4.39979, 8.749981], [3.621145, 2.790719, 7.533758], [3.65292, 6.163053, 7.546046], [4.878879, 4.456299, 6.299905], [4.918452, 7.975963, 6.289863], [3.648368, 6.140495, 5.03106], [3.611943, 2.77605, 5.083993], [4.877722, 6.646274, 14.482763], [-0.068, 10.187447, 14.249836], [-1.3023, 8.495135, 15.610696], [4.874113, 4.397656, 15.422247], [-0.066343, 10.309962, 16.720112], [-1.301785, 6.218726, 16.554456], [4.87987, 4.548155, 17.860412], [4.877398, 8.036625, 17.672206], [-0.08546, 2.95888, 0.663148], [-0.089599, 6.454165, 0.473161], [6.096266, 4.779674, 1.781774], [4.855728, 0.689563, 1.600963], [-0.089764, 6.585651, 2.921124], [6.099855, 2.505043, 2.727698], [4.88083, 0.835847, 4.031191], [-0.088567, 4.326877, 3.877871], [1.175937, 8.348535, 13.234725], [6.109875, 4.819689, 13.302988], [4.868933, 2.961524, 12.078423], [4.871565, 6.53921, 12.071307], [6.103487, 4.801232, 10.863825], [-1.314993, 8.319848, 10.878224], [-0.081548, 6.599388, 9.656026], [6.104879, 2.588088, 9.918745], [-1.312249, 8.39885, 8.455975], [4.885676, 4.391074, 8.746307], [6.081031, 2.645491, 7.47822], [6.103119, 6.167073, 7.527842], [-0.084791, 4.422786, 6.296769], [-0.14104, 7.984886, 6.289766], [6.097887, 6.151892, 5.046599], [6.066493, 2.612417, 5.151096]]}}, {"cell": "(10-13) twin boundary with one Nb", "site": "in place of one Co, 0.1 Å from site 7, with like sites only 2.45 Å apart, 12 neighbours at 2.48–2.63 Å and the next at 3.38, -0.5 µB", "energy_from_the_grain_eV": -0.131, "dft_version": "0.2.0", "k_mesh": [5, 4, 2], "energy_eV": -492055.6632204271, "stress_GPa": [[-0.215, -0.02, 0.0093], [-0.02, -1.6583, 0.6652], [0.0093, 0.6652, -3.0619]], "total_site_moment_bohr_magnetons": 178.44, "start_made_by": "relaxation in the learned potential PET-OMat", "start_angstrom": {"symbols": ["Co", "Co", "Co", "Co", "Co", "Co", "Co", "Co", "Co", "Co", "Co", "Co", "Co", "Co", "Co", "Co", "Co", "Nb", "Co", "Co", "Co", "Co", "Co", "Co", "Co", "Co", "Co", "Co", "Co", "Co", "Co", "Co", "Co", "Co", "Co", "Co", "Co", "Co", "Co", "Co", "Co", "Co", "Co", "Co", "Co", "Co", "Co", "Co", "Co", "Co", "Co", "Co", "Co", "Co", "Co", "Co", "Co", "Co", "Co", "Co", "Co", "Co", "Co", "Co", "Co", "Co", "Co", "Co", "Co", "Co", "Co", "Co", "Co", "Co", "Co", "Co", "Co", "Co", "Co", "Co", "Co", "Co", "Co", "Co", "Co", "Co", "Co", "Co", "Co", "Co", "Co", "Co", "Co", "Co", "Co", "Co"], "cell": [[7.4136, 0.0, 0.0], [-1.2356, 7.573413, 0.0], [-1.215007, 3.408036, 18.323157]], "positions": [[-0.091129, 6.694255, 14.512609], [2.386653, 10.213545, 14.239607], [1.182215, 8.492035, 15.640654], [-0.097153, 4.394066, 15.492416], [2.410242, 10.301516, 16.744639], [1.170048, 6.212668, 16.554185], [-0.063752, 4.551018, 17.900426], [-0.066148, 8.035728, 17.689298], [2.385034, 2.962278, 0.685294], [2.384578, 6.448455, 0.499045], [1.14893, 4.779603, 1.80586], [-0.088356, 0.687535, 1.643763], [2.385728, 6.596395, 2.94326], [1.149854, 2.500054, 2.744617], [-0.086231, 0.804611, 4.114275], [2.383712, 4.344709, 3.878134], [3.647929, 8.383657, 13.212227], [1.168804, 4.783097, 13.282434], [-0.109962, 2.889135, 12.017255], [-0.104065, 6.607513, 12.019617], [1.159995, 4.822831, 10.753926], [1.151928, 8.314283, 10.850357], [2.398478, 6.619109, 9.618532], [1.158808, 2.591656, 9.878491], [1.158063, 8.408094, 8.44284], [-0.086645, 4.379217, 8.692659], [1.159713, 2.669532, 7.464311], [1.156806, 6.186093, 7.50017], [2.388701, 4.449571, 6.289627], [2.389158, 8.032326, 6.283468], [1.150826, 6.168594, 5.056845], [1.145673, 2.639583, 5.141506], [2.434837, 6.694037, 14.507953], [4.890264, 10.224625, 14.241786], [3.644544, 8.519644, 15.619462], [2.43525, 4.394333, 15.492289], [4.870727, 10.306875, 16.747745], [3.645068, 6.228584, 16.576892], [2.405355, 4.550894, 17.898878], [2.406979, 8.035026, 17.691751], [4.85714, 2.96023, 0.691792], [4.854384, 6.450524, 0.502005], [3.620501, 4.778752, 1.807392], [2.385184, 0.686053, 1.645692], [4.856281, 6.595995, 2.944711], [3.620003, 2.500034, 2.746073], [2.38504, 0.804953, 4.114516], [4.854666, 4.344347, 3.882323], [-1.312411, 8.35574, 13.210711], [3.688652, 4.851307, 13.30862], [2.434073, 2.87256, 12.01985], [2.436348, 6.608194, 12.018717], [3.614775, 4.805771, 10.861689], [3.630328, 8.352005, 10.866695], [4.858937, 6.611783, 9.636492], [3.634255, 2.595918, 9.874205], [3.630841, 8.406782, 8.44698], [2.405199, 4.380463, 8.693585], [3.634752, 2.669015, 7.467105], [3.629034, 6.189056, 7.502247], [4.859505, 4.449338, 6.29879], [4.859374, 8.033507, 6.282127], [3.622203, 6.167661, 5.058293], [3.616516, 2.639668, 5.143573], [4.873763, 6.662437, 14.490475], [-0.065606, 10.096796, 14.308512], [-1.320935, 8.496825, 15.640936], [4.873963, 4.40243, 15.44063], [-0.066702, 10.313467, 16.741132], [-1.306618, 6.221027, 16.578702], [4.875127, 4.548274, 17.884956], [4.872847, 8.041409, 17.697248], [-0.0879, 2.962184, 0.690665], [-0.087217, 6.448517, 0.500053], [6.090723, 4.779622, 1.809599], [4.857103, 0.686998, 1.644578], [-0.086343, 6.59688, 2.943277], [6.091677, 2.500108, 2.748282], [4.855777, 0.804678, 4.114461], [-0.086964, 4.34479, 3.878497], [1.176523, 8.323808, 13.217988], [6.060366, 4.858441, 13.308498], [4.870438, 2.981041, 12.065569], [4.866365, 6.572789, 12.049795], [6.115927, 4.811999, 10.859297], [-1.316082, 8.324684, 10.849701], [-0.081633, 6.614587, 9.613133], [6.095642, 2.602135, 9.873738], [-1.316685, 8.409641, 8.443652], [4.865065, 4.38977, 8.718678], [6.097925, 2.669539, 7.466944], [6.095763, 6.189386, 7.502798], [-0.082982, 4.450113, 6.289755], [-0.082724, 8.032244, 6.283129], [6.092532, 6.167823, 5.05847], [6.088577, 2.640097, 5.143843]]}, "relaxed_by_dft_angstrom": {"symbols": ["Co", "Co", "Co", "Co", "Co", "Co", "Co", "Co", "Co", "Co", "Co", "Co", "Co", "Co", "Co", "Co", "Co", "Nb", "Co", "Co", "Co", "Co", "Co", "Co", "Co", "Co", "Co", "Co", "Co", "Co", "Co", "Co", "Co", "Co", "Co", "Co", "Co", "Co", "Co", "Co", "Co", "Co", "Co", "Co", "Co", "Co", "Co", "Co", "Co", "Co", "Co", "Co", "Co", "Co", "Co", "Co", "Co", "Co", "Co", "Co", "Co", "Co", "Co", "Co", "Co", "Co", "Co", "Co", "Co", "Co", "Co", "Co", "Co", "Co", "Co", "Co", "Co", "Co", "Co", "Co", "Co", "Co", "Co", "Co", "Co", "Co", "Co", "Co", "Co", "Co", "Co", "Co", "Co", "Co", "Co", "Co"], "cell": [[7.4136, 0.0, 0.0], [-1.2356, 7.573413, 0.0], [-1.215007, 3.408036, 18.323157]], "positions": [[-0.103661, 6.708286, 14.517225], [2.377123, 10.215946, 14.23911], [1.183776, 8.4917, 15.650715], [-0.095515, 4.385814, 15.50192], [2.412015, 10.302627, 16.746289], [1.168959, 6.207876, 16.544065], [-0.06469, 4.550799, 17.90829], [-0.065771, 8.033074, 17.690271], [2.384531, 2.968235, 0.680509], [2.384771, 6.450714, 0.500014], [1.14982, 4.78061, 1.807669], [-0.089135, 0.688481, 1.648815], [2.386064, 6.600397, 2.940819], [1.150479, 2.50329, 2.745365], [-0.085618, 0.808661, 4.113561], [2.38264, 4.350571, 3.876983], [3.646981, 8.387166, 13.21359], [1.168771, 4.776308, 13.29282], [-0.095077, 2.877906, 12.006712], [-0.1064, 6.602436, 12.01578], [1.158812, 4.827655, 10.741927], [1.155985, 8.294386, 10.838377], [2.399099, 6.614086, 9.609801], [1.159666, 2.592502, 9.885797], [1.158846, 8.412449, 8.438429], [-0.089477, 4.376403, 8.688755], [1.160804, 2.675738, 7.466975], [1.1569, 6.191644, 7.499847], [2.38925, 4.454617, 6.28624], [2.388565, 8.037836, 6.283527], [1.150509, 6.177523, 5.058575], [1.145067, 2.647095, 5.139298], [2.445824, 6.699462, 14.515009], [4.898132, 10.228453, 14.243027], [3.645494, 8.524491, 15.614342], [2.435262, 4.385963, 15.502984], [4.870106, 10.311265, 16.749221], [3.645284, 6.232956, 16.580714], [2.406113, 4.552028, 17.906893], [2.407139, 8.031918, 17.699765], [4.858426, 2.958144, 0.699085], [4.854423, 6.454219, 0.506037], [3.620661, 4.781428, 1.806344], [2.385019, 0.685616, 1.652024], [4.856209, 6.598658, 2.943941], [3.619027, 2.504179, 2.74642], [2.385065, 0.808336, 4.116562], [4.854398, 4.349339, 3.882118], [-1.315435, 8.348224, 13.207859], [3.693935, 4.845556, 13.308278], [2.418076, 2.849832, 12.015991], [2.441648, 6.607956, 12.01753], [3.604593, 4.785179, 10.877032], [3.633483, 8.352472, 10.863894], [4.857379, 6.595814, 9.63542], [3.633691, 2.583699, 9.861508], [3.633139, 8.404392, 8.445162], [2.407392, 4.380065, 8.68952], [3.637804, 2.672148, 7.464345], [3.629246, 6.195458, 7.494336], [4.859612, 4.454908, 6.298005], [4.859745, 8.041654, 6.278022], [3.621485, 6.175553, 5.058509], [3.616452, 2.648244, 5.138032], [4.873034, 6.673369, 14.503215], [-0.062286, 10.083634, 14.31206], [-1.323826, 8.497145, 15.646703], [4.873, 4.407282, 15.443753], [-0.066365, 10.316785, 16.739692], [-1.30694, 6.218551, 16.586334], [4.874819, 4.549479, 17.885172], [4.872309, 8.040128, 17.702037], [-0.088648, 2.96432, 0.692895], [-0.087334, 6.450956, 0.50258], [6.090882, 4.783436, 1.80895], [4.856841, 0.687101, 1.65039], [-0.085958, 6.601369, 2.940908], [6.091833, 2.503067, 2.753577], [4.855108, 0.810235, 4.113478], [-0.085919, 4.351679, 3.877222], [1.17579, 8.300053, 13.224042], [6.056166, 4.856303, 13.307453], [4.870392, 2.971895, 12.05723], [4.863695, 6.570408, 12.049803], [6.122416, 4.79511, 10.873443], [-1.320864, 8.307284, 10.834007], [-0.081444, 6.609161, 9.601729], [6.093402, 2.590512, 9.861509], [-1.316295, 8.410977, 8.441562], [4.866479, 4.393888, 8.718546], [6.099772, 2.671551, 7.463922], [6.096649, 6.196142, 7.495566], [-0.082706, 4.455867, 6.285963], [-0.082315, 8.037952, 6.28072], [6.091785, 6.175829, 5.059445], [6.088363, 2.649059, 5.140377]]}}, {"cell": "(10-13) twin boundary with one Nb", "site": "in place of one Co, 0.1 Å from site 1, with like sites only 2.33 Å apart, 11 neighbours at 2.43–2.60 Å and the next at 3.30, -0.4 µB", "energy_from_the_grain_eV": -0.003, "dft_version": "0.2.0", "k_mesh": [5, 4, 2], "energy_eV": -492055.5455323267, "stress_GPa": [[-0.0206, -0.0263, 0.0277], [-0.0263, -1.9195, 0.3483], [0.0277, 0.3483, -2.7305]], "total_site_moment_bohr_magnetons": 178.45, "start_made_by": "relaxation in the learned potential PET-OMat", "start_angstrom": {"symbols": ["Co", "Co", "Co", "Co", "Co", "Co", "Co", "Co", "Co", "Co", "Co", "Co", "Co", "Co", "Co", "Co", "Co", "Co", "Co", "Co", "Co", "Co", "Co", "Co", "Co", "Co", "Co", "Co", "Co", "Co", "Co", "Co", "Co", "Co", "Co", "Co", "Co", "Co", "Co", "Co", "Co", "Co", "Co", "Co", "Co", "Co", "Co", "Co", "Co", "Co", "Co", "Co", "Co", "Co", "Co", "Co", "Co", "Co", "Co", "Co", "Co", "Co", "Co", "Nb", "Co", "Co", "Co", "Co", "Co", "Co", "Co", "Co", "Co", "Co", "Co", "Co", "Co", "Co", "Co", "Co", "Co", "Co", "Co", "Co", "Co", "Co", "Co", "Co", "Co", "Co", "Co", "Co", "Co", "Co", "Co", "Co"], "cell": [[7.4136, 0.0, 0.0], [-1.2356, 7.573413, 0.0], [-1.215007, 3.408036, 18.323157]], "positions": [[-0.066079, 6.658277, 14.479422], [2.40388, 10.196451, 14.248155], [1.169266, 8.499404, 15.61372], [-0.067548, 4.40214, 15.417143], [2.404615, 10.309413, 16.719749], [1.16897, 6.217297, 16.551146], [-0.066711, 4.545067, 17.860152], [-0.067634, 8.034196, 17.666805], [2.381697, 2.955409, 0.662537], [2.385714, 6.441807, 0.475909], [1.148116, 4.770605, 1.776072], [-0.086692, 0.687359, 1.620135], [2.385848, 6.591288, 2.920337], [1.159473, 2.496742, 2.734727], [-0.085161, 0.796385, 4.092688], [2.362127, 4.368709, 3.856674], [3.642949, 8.361902, 13.218754], [1.164867, 4.835825, 13.302821], [-0.073179, 2.968629, 12.068057], [-0.074161, 6.555748, 12.064653], [1.153637, 4.816255, 10.856001], [1.146075, 8.333534, 10.890799], [2.39207, 6.632086, 9.661056], [1.158223, 2.597612, 9.893939], [1.15632, 8.40698, 8.469029], [-0.081924, 4.372452, 8.709815], [1.1862, 2.675136, 7.451077], [1.132519, 6.188059, 7.544407], [2.358246, 4.506466, 6.350075], [2.391648, 7.903709, 6.334534], [1.14322, 6.153536, 5.053461], [1.084666, 2.661005, 5.112678], [2.405234, 6.656751, 14.481597], [4.876658, 10.195869, 14.246382], [3.639224, 8.499084, 15.614584], [2.402935, 4.401339, 15.417474], [4.875629, 10.308589, 16.717699], [3.640535, 6.216567, 16.55141], [2.405435, 4.544527, 17.859818], [2.404494, 8.034516, 17.67189], [4.858472, 2.954335, 0.66199], [4.855377, 6.44255, 0.474015], [3.621131, 4.760944, 1.799513], [2.383711, 0.6786, 1.61066], [4.862344, 6.582598, 2.913421], [3.621261, 2.483057, 2.702559], [2.350351, 0.74709, 4.06524], [4.882242, 4.368324, 3.858342], [-1.29916, 8.364251, 13.209053], [3.637864, 4.836137, 13.306059], [2.391786, 2.975944, 12.085419], [2.395665, 6.555678, 12.068713], [3.632066, 4.829312, 10.867045], [3.629521, 8.336269, 10.896785], [4.866742, 6.635138, 9.656708], [3.629335, 2.603189, 9.979664], [3.628287, 8.406266, 8.468739], [2.383055, 4.409955, 8.755662], [3.631295, 2.704666, 7.647195], [3.640493, 6.182345, 7.543712], [4.898704, 4.504397, 6.345084], [4.835209, 8.05152, 6.27253], [3.62712, 6.120656, 5.051294], [3.619215, 2.563642, 5.252212], [4.877655, 6.657837, 14.480906], [-0.068982, 10.195924, 14.246621], [-1.302261, 8.499457, 15.609872], [4.875549, 4.402001, 15.417599], [-0.066308, 10.309028, 16.719325], [-1.301853, 6.217481, 16.552923], [4.877832, 4.543425, 17.861129], [4.876704, 8.033539, 17.666262], [-0.086047, 2.952719, 0.67162], [-0.089058, 6.445382, 0.471149], [6.092084, 4.766662, 1.773774], [4.857377, 0.677454, 1.612823], [-0.091419, 6.582895, 2.909434], [6.079708, 2.494275, 2.736647], [4.891989, 0.736356, 4.073859], [-0.089948, 4.367706, 3.850571], [1.172387, 8.363118, 13.215923], [6.11028, 4.835717, 13.303138], [4.87524, 2.975961, 12.08645], [4.873846, 6.556323, 12.067432], [6.10618, 4.814741, 10.856727], [-1.314073, 8.339551, 10.878686], [-0.084912, 6.616249, 9.651325], [6.09851, 2.594426, 9.894838], [-1.31314, 8.431939, 8.453016], [4.880203, 4.410584, 8.752472], [6.073418, 2.668065, 7.449069], [6.106161, 6.224047, 7.519061], [-0.086688, 4.458084, 6.293914], [-0.05991, 8.066445, 6.272653], [6.097465, 6.185778, 5.058381], [6.153263, 2.654216, 5.11368]]}, "relaxed_by_dft_angstrom": {"symbols": ["Co", "Co", "Co", "Co", "Co", "Co", "Co", "Co", "Co", "Co", "Co", "Co", "Co", "Co", "Co", "Co", "Co", "Co", "Co", "Co", "Co", "Co", "Co", "Co", "Co", "Co", "Co", "Co", "Co", "Co", "Co", "Co", "Co", "Co", "Co", "Co", "Co", "Co", "Co", "Co", "Co", "Co", "Co", "Co", "Co", "Co", "Co", "Co", "Co", "Co", "Co", "Co", "Co", "Co", "Co", "Co", "Co", "Co", "Co", "Co", "Co", "Co", "Co", "Nb", "Co", "Co", "Co", "Co", "Co", "Co", "Co", "Co", "Co", "Co", "Co", "Co", "Co", "Co", "Co", "Co", "Co", "Co", "Co", "Co", "Co", "Co", "Co", "Co", "Co", "Co", "Co", "Co", "Co", "Co", "Co", "Co"], "cell": [[7.4136, 0.0, 0.0], [-1.2356, 7.573413, 0.0], [-1.215007, 3.408036, 18.323157]], "positions": [[-0.066257, 6.65251, 14.480445], [2.403934, 10.191384, 14.246481], [1.16936, 8.493689, 15.61416], [-0.06823, 4.397996, 15.41859], [2.405141, 10.307124, 16.714946], [1.16978, 6.212821, 16.551144], [-0.067511, 4.545242, 17.858697], [-0.06912, 8.0328, 17.664469], [2.379521, 2.953192, 0.657649], [2.385502, 6.440941, 0.471448], [1.14781, 4.774546, 1.770057], [-0.087705, 0.693215, 1.621596], [2.385007, 6.586624, 2.911332], [1.166321, 2.503243, 2.73848], [-0.08436, 0.799313, 4.092624], [2.360009, 4.374912, 3.850023], [3.64313, 8.352797, 13.221758], [1.165051, 4.828474, 13.300103], [-0.073731, 2.963208, 12.070098], [-0.075242, 6.55182, 12.067012], [1.154518, 4.807246, 10.861057], [1.140623, 8.325142, 10.887822], [2.393204, 6.627467, 9.657849], [1.158291, 2.596427, 9.900175], [1.157878, 8.410419, 8.46544], [-0.084208, 4.373207, 8.716587], [1.180456, 2.676766, 7.450205], [1.128668, 6.196519, 7.546551], [2.348191, 4.51263, 6.358845], [2.393778, 7.8895, 6.343042], [1.147391, 6.171749, 5.053703], [1.075732, 2.680935, 5.113153], [2.405076, 6.650279, 14.480035], [4.875439, 10.190218, 14.246468], [3.638244, 8.492868, 15.614366], [2.402105, 4.395332, 15.416775], [4.876332, 10.305129, 16.715538], [3.638715, 6.213009, 16.549762], [2.405915, 4.543178, 17.860869], [2.404661, 8.031548, 17.673638], [4.862115, 2.951834, 0.655597], [4.855921, 6.442722, 0.475144], [3.620717, 4.755254, 1.804357], [2.384777, 0.676426, 1.616368], [4.863889, 6.58465, 2.910369], [3.622199, 2.492965, 2.681279], [2.347488, 0.752951, 4.066689], [4.886255, 4.380964, 3.85234], [-1.299226, 8.357794, 13.208395], [3.638407, 4.82667, 13.305249], [2.390997, 2.969185, 12.084346], [2.394917, 6.551374, 12.065909], [3.631179, 4.823654, 10.868054], [3.629425, 8.328224, 10.893868], [4.865623, 6.633152, 9.657337], [3.628289, 2.601812, 9.991429], [3.629503, 8.409973, 8.465898], [2.384578, 4.40987, 8.757283], [3.631619, 2.715098, 7.662082], [3.641673, 6.188179, 7.548673], [4.910195, 4.506221, 6.35317], [4.831902, 8.0634, 6.268295], [3.624251, 6.121983, 5.050914], [3.622033, 2.584603, 5.237462], [4.877404, 6.652267, 14.481775], [-0.068347, 10.190195, 14.246072], [-1.302245, 8.496205, 15.605912], [4.875634, 4.398369, 15.417248], [-0.067021, 10.30692, 16.718608], [-1.302829, 6.212951, 16.556035], [4.877797, 4.540485, 17.860448], [4.877089, 8.034013, 17.663148], [-0.087182, 2.950849, 0.673636], [-0.089796, 6.446781, 0.473792], [6.094603, 4.765917, 1.767264], [4.8563, 0.674646, 1.618092], [-0.091459, 6.585353, 2.903485], [6.070925, 2.497946, 2.742477], [4.894127, 0.736763, 4.081746], [-0.08927, 4.384062, 3.854932], [1.173483, 8.355242, 13.218545], [6.111419, 4.828745, 13.300374], [4.877283, 2.970122, 12.087558], [4.874906, 6.551696, 12.068879], [6.103542, 4.808876, 10.862211], [-1.313627, 8.336518, 10.873557], [-0.086027, 6.608469, 9.650337], [6.095228, 2.595662, 9.901822], [-1.313856, 8.433408, 8.453565], [4.87788, 4.411668, 8.754115], [6.07987, 2.669373, 7.445389], [6.107716, 6.234283, 7.514989], [-0.085806, 4.468938, 6.295681], [-0.05517, 8.077124, 6.26638], [6.095931, 6.202029, 5.065924], [6.168093, 2.670725, 5.112778]]}}, {"cell": "clean Σ7(0001) twist boundary", "dft_version": "0.2.0", "k_mesh": [5, 5, 2], "energy_eV": -431046.17620130535, "stress_GPa": [[-1.3442, -0.006, 0.0108], [-0.006, -1.329, -0.0313], [0.0108, -0.0313, -3.2466]], "total_site_moment_bohr_magnetons": 160.09, "start_made_by": "relaxation in the learned potential PET-OMat", "start_angstrom": {"symbols": ["Co", "Co", "Co", "Co", "Co", "Co", "Co", "Co", "Co", "Co", "Co", "Co", "Co", "Co", "Co", "Co", "Co", "Co", "Co", "Co", "Co", "Co", "Co", "Co", "Co", "Co", "Co", "Co", "Co", "Co", "Co", "Co", "Co", "Co", "Co", "Co", "Co", "Co", "Co", "Co", "Co", "Co", "Co", "Co", "Co", "Co", "Co", "Co", "Co", "Co", "Co", "Co", "Co", "Co", "Co", "Co", "Co", "Co", "Co", "Co", "Co", "Co", "Co", "Co", "Co", "Co", "Co", "Co", "Co", "Co", "Co", "Co", "Co", "Co", "Co", "Co", "Co", "Co", "Co", "Co", "Co", "Co", "Co", "Co"], "cell": [[6.178, 2.140122, 0.0], [1.2356, 6.420366, 0.0], [1.2356, -3.56687, 24.167073]], "positions": [[3.109958, 3.232717, 21.205928], [8.099019, 4.728176, 19.216501], [3.102737, -1.06841, 21.168282], [1.842533, -1.735277, 19.167559], [4.30839, 1.082923, 21.205928], [3.066512, 0.329176, 19.167559], [5.570951, 3.195693, 21.205928], [4.329766, 2.503778, 19.193029], [5.565366, -1.063092, 21.180393], [5.607125, 4.547676, 19.216501], [6.792076, 1.072266, 21.168282], [5.461155, 0.375604, 19.216501], [8.036886, 3.227232, 21.168282], [6.844653, 2.497068, 19.167559], [0.62075, 0.366037, 1.018913], [8.038783, 4.641519, 23.182431], [1.853599, 2.504658, 1.017459], [1.856845, -1.771724, 23.183884], [3.093213, 4.64079, 1.018913], [3.09092, 0.359794, 23.183884], [4.332936, 6.784751, 1.018913], [4.329766, 2.503778, 23.198662], [4.329766, 2.503778, 1.002681], [4.326596, -1.777195, 23.182431], [5.568612, 4.647761, 1.017459], [5.56632, 0.366766, 23.182431], [6.802687, 6.77928, 1.017459], [6.805933, 2.502897, 23.183884], [0.560513, 0.27938, 4.984842], [5.549575, 1.774838, 2.995415], [1.814879, 2.510487, 5.033784], [0.622646, 1.780323, 3.033061], [3.198378, 4.631952, 4.984842], [1.867456, 3.935289, 3.033061], [3.052408, 0.459879, 4.984842], [3.094166, 6.070648, 3.02095], [4.329766, 2.503778, 5.008314], [3.088582, 1.811862, 2.995415], [5.593021, 4.678379, 5.033784], [4.351142, 3.924633, 2.995415], [6.816999, 6.742833, 5.033784], [5.556796, 6.075965, 3.033061], [1.35106, -1.677017, 15.078952], [6.196111, 0.234161, 17.068379], [4.862754, 3.838095, 15.116598], [3.460077, 3.582513, 17.117321], [7.140845, 2.893567, 15.078952], [5.698824, 2.717583, 17.117321], [3.261794, -0.125582, 15.078952], [1.858566, -0.349718, 17.091851], [6.800966, 5.357274, 15.104486], [4.126539, -1.165478, 17.068379], [2.90772, 2.2982, 15.116598], [7.609048, 4.162406, 17.068379], [5.218825, 1.375039, 15.116598], [3.830398, 1.211237, 17.117321], [2.564355, 4.742569, 11.098894], [6.095178, 0.264987, 13.102449], [4.855951, 3.824851, 11.100347], [3.448776, 3.620003, 13.100996], [7.151322, 2.913273, 11.098894], [5.736941, 2.708625, 13.100996], [3.273622, -0.144509, 11.098894], [1.858566, -0.349718, 13.086218], [6.800966, 5.357274, 11.115126], [5.38591, 5.152064, 13.102449], [2.922591, 2.298931, 11.100347], [1.508211, 2.094282, 13.102449], [5.210756, 1.387552, 11.100347], [3.803581, 1.182705, 13.100996], [2.463421, 4.773394, 7.132964], [7.308473, 6.684573, 9.122391], [4.829134, 3.796319, 7.084023], [3.440708, 3.632517, 9.084745], [1.050484, 0.84515, 7.132964], [5.751812, 2.709356, 9.084745], [4.532993, 6.173033, 7.132964], [1.858566, -0.349718, 9.096857], [6.800966, 5.357274, 7.109492], [5.397738, 5.133138, 9.122391], [2.960709, 2.289972, 7.084023], [1.518688, 2.113989, 9.122391], [5.199456, 1.425042, 7.084023], [3.796779, 1.169461, 9.084745]]}, "relaxed_by_dft_angstrom": {"symbols": ["Co", "Co", "Co", "Co", "Co", "Co", "Co", "Co", "Co", "Co", "Co", "Co", "Co", "Co", "Co", "Co", "Co", "Co", "Co", "Co", "Co", "Co", "Co", "Co", "Co", "Co", "Co", "Co", "Co", "Co", "Co", "Co", "Co", "Co", "Co", "Co", "Co", "Co", "Co", "Co", "Co", "Co", "Co", "Co", "Co", "Co", "Co", "Co", "Co", "Co", "Co", "Co", "Co", "Co", "Co", "Co", "Co", "Co", "Co", "Co", "Co", "Co", "Co", "Co", "Co", "Co", "Co", "Co", "Co", "Co", "Co", "Co", "Co", "Co", "Co", "Co", "Co", "Co", "Co", "Co", "Co", "Co", "Co", "Co"], "cell": [[6.178, 2.140122, 0.0], [1.2356, 6.420366, 0.0], [1.2356, -3.56687, 24.167073]], "positions": [[3.113488, 3.237392, 21.178122], [8.104955, 4.732617, 19.207993], [3.109112, -1.064983, 21.14821], [1.845696, -1.74068, 19.164713], [4.302576, 1.083643, 21.178122], [3.06961, 0.334617, 19.164713], [5.573234, 3.190298, 21.178122], [4.329766, 2.503778, 19.206269], [5.565366, -1.063092, 21.175832], [5.608003, 4.540315, 19.207993], [6.791856, 1.065032, 21.14821], [5.454341, 0.378523, 19.207993], [8.030731, 3.231041, 21.14821], [6.838393, 2.497031, 19.164713], [0.619379, 0.366729, 1.002921], [8.040153, 4.640826, 23.198422], [1.853692, 2.502887, 0.995248], [1.855358, -1.77269, 23.206095], [3.093298, 4.639257, 1.002921], [3.0925, 0.358989, 23.206095], [4.334221, 6.785591, 1.002921], [4.329766, 2.503778, 23.218346], [4.329766, 2.503778, 0.982997], [4.325311, -1.778036, 23.198422], [5.567032, 4.648567, 0.995248], [5.566234, 0.368299, 23.198422], [6.804175, 6.780246, 0.995248], [6.805841, 2.504668, 23.206095], [0.554578, 0.274939, 4.99335], [5.546044, 1.770163, 3.023222], [1.821139, 2.510525, 5.03663], [0.628802, 1.776515, 3.053133], [3.205192, 4.629032, 4.99335], [1.867677, 3.942524, 3.053133], [3.051529, 0.467241, 4.99335], [3.094166, 6.070648, 3.025511], [4.329766, 2.503778, 4.995074], [3.086298, 1.817257, 3.023222], [5.589923, 4.672939, 5.03663], [4.356956, 3.923913, 3.023222], [6.813837, 6.748235, 5.03663], [5.55042, 6.072539, 3.053133], [1.356725, -1.678507, 15.106758], [6.203522, 0.234343, 17.076887], [4.869883, 3.839346, 15.13667], [3.459219, 3.588715, 17.120167], [7.136722, 2.889405, 15.106758], [5.704623, 2.715225, 17.120167], [3.260251, -0.119931, 15.106758], [1.858566, -0.349718, 17.078611], [6.800966, 5.357274, 15.109048], [4.122676, -1.15915, 17.076887], [2.903072, 2.303748, 15.13667], [7.6055, 4.155896, 17.076887], [5.216344, 1.368239, 15.13667], [3.825457, 1.207394, 17.120167], [2.563706, 4.741177, 11.114885], [6.095826, 0.266379, 13.086458], [4.854928, 3.8263, 11.122559], [3.44701, 3.619842, 13.078785], [7.15044, 2.914531, 11.114885], [5.737685, 2.710235, 13.078785], [3.275152, -0.144374, 11.114885], [1.858566, -0.349718, 13.066533], [6.800966, 5.357274, 11.13481], [5.384381, 5.15193, 13.086458], [2.921848, 2.29732, 11.122559], [1.509092, 2.093025, 13.086458], [5.212523, 1.387713, 11.122559], [3.804604, 1.181256, 13.078785], [2.45601, 4.773212, 7.124457], [7.302807, 6.686062, 9.094585], [4.834076, 3.800162, 7.081176], [3.443188, 3.639317, 9.064674], [1.054032, 0.851659, 7.124457], [5.756461, 2.703808, 9.064674], [4.536856, 6.166706, 7.124457], [1.858566, -0.349718, 9.092295], [6.800966, 5.357274, 7.122733], [5.399281, 5.127486, 9.094585], [2.95491, 2.292331, 7.081176], [1.52281, 2.118151, 9.094585], [5.200313, 1.418841, 7.081176], [3.78965, 1.168209, 9.064674]]}}, {"cell": "Σ7(0001) twist boundary with one Nb", "site": "in place of one Co, 0.4 Å from site 1, with like sites only 2.26 Å apart, 16 neighbours at 2.34–3.07 Å and the next at 3.59, -0.4 µB", "energy_from_the_grain_eV": -0.27, "dft_version": "0.2.0", "k_mesh": [5, 5, 2], "energy_eV": -430477.8824803645, "stress_GPa": [[-2.7263, -0.0015, 0.0301], [-0.0015, -2.713, 0.0053], [0.0301, 0.0053, -4.8732]], "total_site_moment_bohr_magnetons": 156.06, "start_made_by": "relaxation in the learned potential PET-OMat", "start_angstrom": {"symbols": ["Co", "Co", "Co", "Co", "Co", "Co", "Co", "Co", "Co", "Co", "Co", "Co", "Co", "Co", "Co", "Co", "Co", "Co", "Co", "Co", "Co", "Co", "Co", "Co", "Co", "Co", "Co", "Co", "Nb", "Co", "Co", "Co", "Co", "Co", "Co", "Co", "Co", "Co", "Co", "Co", "Co", "Co", "Co", "Co", "Co", "Co", "Co", "Co", "Co", "Co", "Co", "Co", "Co", "Co", "Co", "Co", "Co", "Co", "Co", "Co", "Co", "Co", "Co", "Co", "Co", "Co", "Co", "Co", "Co", "Co", "Co", "Co", "Co", "Co", "Co", "Co", "Co", "Co", "Co", "Co", "Co", "Co", "Co", "Co"], "cell": [[6.178, 2.140122, 0.0], [1.2356, 6.420366, 0.0], [1.2356, -3.56687, 24.167073]], "positions": [[3.276504, 3.426429, 21.168371], [8.237883, 4.888317, 19.169025], [3.292157, -0.87526, 21.161871], [2.062886, -1.609304, 19.174689], [4.478864, 1.281362, 21.154137], [3.206439, 0.491841, 19.215437], [5.739757, 3.402357, 21.144482], [4.469655, 2.705048, 19.190774], [5.755262, -0.837299, 21.177385], [5.850762, 4.82177, 19.209773], [6.99503, 1.275596, 21.152216], [5.701279, 0.67241, 19.209773], [8.20044, 3.438367, 21.152216], [6.97351, 2.70834, 19.165986], [0.800402, 0.568951, 1.002705], [8.219391, 4.847825, 23.191994], [2.035557, 2.711068, 0.966428], [2.034577, -1.575129, 23.198213], [3.277873, 4.846395, 0.972647], [3.270849, 0.565501, 23.18818], [4.511731, 6.991431, 0.973221], [4.507236, 2.710666, 23.195686], [4.505668, 2.704498, 0.968955], [4.510831, -1.574935, 23.181961], [5.739954, 4.849946, 0.967002], [5.744248, 0.573975, 23.181961], [6.982027, 6.986986, 0.967002], [6.97968, 2.710151, 23.187957], [0.795838, 0.563817, 5.207817], [5.722135, 1.972964, 3.009621], [2.032977, 2.79995, 4.972772], [0.802143, 2.015909, 3.001887], [3.364385, 4.80905, 4.978437], [2.056297, 4.174142, 2.9938], [3.354333, 0.629238, 4.987404], [3.297268, 6.267907, 2.986373], [4.434637, 2.653386, 4.956688], [3.233819, 2.00071, 3.001534], [5.653524, 4.887472, 4.981739], [4.532557, 4.102323, 3.001534], [6.981922, 6.895996, 4.981739], [5.737796, 6.271824, 2.997045], [1.173393, -1.87066, 15.15276], [5.962583, -0.043505, 17.087609], [4.693052, 3.611422, 15.145027], [3.272119, 3.427959, 17.130102], [6.975651, 2.704219, 15.121729], [5.609247, 2.484635, 17.12003], [3.092306, -0.319221, 15.142662], [1.68166, -0.512983, 17.103946], [6.607208, 5.139943, 15.119415], [3.869252, -1.442291, 17.087609], [2.725023, 2.109448, 15.145027], [7.472664, 4.004496, 17.125695], [5.05778, 1.163148, 15.134929], [3.692489, 1.053119, 17.081944], [2.378137, 4.519023, 11.148754], [5.924488, 0.057793, 13.117436], [4.670513, 3.648262, 11.154975], [3.271208, 3.421594, 13.108896], [6.978891, 2.709638, 11.151859], [5.564666, 2.50855, 13.093452], [3.109827, -0.345632, 11.155592], [1.684151, -0.557185, 13.095979], [6.618081, 5.162902, 11.159285], [5.209529, 4.948701, 13.117436], [2.767856, 2.096426, 11.154975], [1.336129, 1.893885, 13.099672], [5.036707, 1.168047, 11.161813], [3.627443, 0.978336, 13.111216], [2.334343, 4.546389, 7.061269], [7.135991, 6.508599, 9.071852], [4.717647, 3.669648, 7.066933], [3.275454, 3.428556, 9.049641], [0.805322, 0.574768, 7.491053], [5.498422, 2.494394, 9.186413], [4.297661, 6.013329, 7.068821], [1.725287, -0.614437, 9.201926], [6.690711, 5.146987, 7.09057], [5.247771, 4.943413, 9.071852], [2.758664, 2.055251, 7.066933], [1.368383, 1.963556, 9.178679], [5.013263, 1.232539, 7.074485], [3.601905, 0.947959, 9.079586]]}, "relaxed_by_dft_angstrom": {"symbols": ["Co", "Co", "Co", "Co", "Co", "Co", "Co", "Co", "Co", "Co", "Co", "Co", "Co", "Co", "Co", "Co", "Co", "Co", "Co", "Co", "Co", "Co", "Co", "Co", "Co", "Co", "Co", "Co", "Nb", "Co", "Co", "Co", "Co", "Co", "Co", "Co", "Co", "Co", "Co", "Co", "Co", "Co", "Co", "Co", "Co", "Co", "Co", "Co", "Co", "Co", "Co", "Co", "Co", "Co", "Co", "Co", "Co", "Co", "Co", "Co", "Co", "Co", "Co", "Co", "Co", "Co", "Co", "Co", "Co", "Co", "Co", "Co", "Co", "Co", "Co", "Co", "Co", "Co", "Co", "Co", "Co", "Co", "Co", "Co"], "cell": [[6.178, 2.140122, 0.0], [1.2356, 6.420366, 0.0], [1.2356, -3.56687, 24.167073]], "positions": [[3.270863, 3.420245, 21.162421], [8.240008, 4.883617, 19.167314], [3.286459, -0.878014, 21.172626], [2.052936, -1.614698, 19.164012], [4.483946, 1.274539, 21.174339], [3.203358, 0.479376, 19.211261], [5.729599, 3.399515, 21.158311], [4.461054, 2.709907, 19.168226], [5.748797, -0.839658, 21.172809], [5.850625, 4.82883, 19.211056], [7.00116, 1.278385, 21.156697], [5.700302, 0.667852, 19.213415], [8.202598, 3.439968, 21.157044], [6.978837, 2.70547, 19.187878], [0.800575, 0.566952, 1.026431], [8.218438, 4.846054, 23.191118], [2.036389, 2.710449, 0.973908], [2.033069, -1.57808, 23.191431], [3.274795, 4.844634, 0.973528], [3.267487, 0.562827, 23.171933], [4.511284, 6.987609, 0.969047], [4.50424, 2.71071, 23.191612], [4.503917, 2.70514, 0.973394], [4.510944, -1.575284, 23.171886], [5.740822, 4.849932, 0.96897], [5.74142, 0.570851, 23.171538], [6.977018, 6.983624, 0.969055], [6.977906, 2.705987, 23.184732], [0.803954, 0.569537, 5.226536], [5.717553, 1.982292, 2.985646], [2.031057, 2.809817, 4.975725], [0.804926, 2.024601, 2.987524], [3.364662, 4.806141, 4.974821], [2.057542, 4.179585, 2.990254], [3.363372, 0.615927, 4.977538], [3.297611, 6.257309, 2.986683], [4.427923, 2.652104, 4.974534], [3.224032, 1.989588, 2.990931], [5.660896, 4.902024, 4.976254], [4.537625, 4.094445, 2.99093], [6.977299, 6.891007, 4.975104], [5.744217, 6.274712, 2.989374], [1.173501, -1.860187, 15.141143], [5.954995, -0.044672, 17.086839], [4.692019, 3.606174, 15.142676], [3.275735, 3.422834, 17.111483], [6.98124, 2.710672, 15.119055], [5.613712, 2.495203, 17.130582], [3.099088, -0.319708, 15.124972], [1.675216, -0.505057, 17.126384], [6.606267, 5.143847, 15.1265], [3.873824, -1.440441, 17.084316], [2.724729, 2.105698, 15.142332], [7.477629, 4.002232, 17.127321], [5.063574, 1.168275, 15.126935], [3.704559, 1.057167, 17.086498], [2.373002, 4.516568, 11.144993], [5.924462, 0.058609, 13.12957], [4.671796, 3.65674, 11.14455], [3.274908, 3.423762, 13.122756], [6.980846, 2.710117, 11.139001], [5.562041, 2.512387, 13.095162], [3.107012, -0.328315, 11.157582], [1.684355, -0.559919, 13.095162], [6.606888, 5.15449, 11.157609], [5.213022, 4.951609, 13.129557], [2.777704, 2.096321, 11.144556], [1.34186, 1.898312, 13.095215], [5.051008, 1.163865, 11.157173], [3.628733, 0.981272, 13.129203], [2.334813, 4.558513, 7.052474], [7.136849, 6.528316, 9.075129], [4.725336, 3.662965, 7.055015], [3.272664, 3.42256, 9.024909], [0.799881, 0.567353, 7.568238], [5.465948, 2.495539, 9.21546], [4.290656, 6.015736, 7.060389], [1.743002, -0.63467, 9.215085], [6.693489, 5.146553, 7.060532], [5.265815, 4.943791, 9.07535], [2.753867, 2.040651, 7.057044], [1.373042, 1.985332, 9.215932], [5.008804, 1.241376, 7.05955], [3.593554, 0.935311, 9.076196]]}}, {"cell": "Σ7(0001) twist boundary with one Nb", "site": "in place of one Co, 0.0 Å from site 4, with like sites only 2.50 Å apart, 12 neighbours at 2.51–2.61 Å and the next at 3.29, -0.4 µB", "energy_from_the_grain_eV": 0.159, "dft_version": "0.2.0", "k_mesh": [5, 5, 2], "energy_eV": -430477.4553655094, "stress_GPa": [[-3.213, -0.0013, -0.0904], [-0.0013, -3.3548, -0.0604], [-0.0904, -0.0604, -4.8335]], "total_site_moment_bohr_magnetons": 156.0, "start_made_by": "relaxation in the learned potential PET-OMat", "start_angstrom": {"symbols": ["Co", "Co", "Co", "Co", "Co", "Co", "Co", "Co", "Co", "Co", "Co", "Co", "Co", "Co", "Co", "Co", "Co", "Co", "Co", "Co", "Co", "Co", "Co", "Co", "Co", "Co", "Co", "Co", "Co", "Co", "Co", "Co", "Co", "Co", "Co", "Co", "Co", "Co", "Co", "Co", "Co", "Co", "Co", "Co", "Nb", "Co", "Co", "Co", "Co", "Co", "Co", "Co", "Co", "Co", "Co", "Co", "Co", "Co", "Co", "Co", "Co", "Co", "Co", "Co", "Co", "Co", "Co", "Co", "Co", "Co", "Co", "Co", "Co", "Co", "Co", "Co", "Co", "Co", "Co", "Co", "Co", "Co", "Co", "Co"], "cell": [[6.178, 2.140122, 0.0], [1.2356, 6.420366, 0.0], [1.2356, -3.56687, 24.167073]], "positions": [[3.12813, 3.236347, 21.199801], [8.121796, 4.723502, 19.209001], [3.131237, -1.064065, 21.180476], [1.871933, -1.729139, 19.215301], [4.322386, 1.079231, 21.203014], [3.09721, 0.335683, 19.188773], [5.590606, 3.186598, 21.216453], [4.34272, 2.499959, 19.248655], [5.589246, -1.063856, 21.195362], [5.630163, 4.526153, 19.254753], [6.809905, 1.064189, 21.18186], [5.482521, 0.383789, 19.232701], [8.055086, 3.233612, 21.176328], [6.874629, 2.497783, 19.220594], [0.634218, 0.365048, 1.015757], [8.056074, 4.640479, 23.218079], [1.868361, 2.501837, 1.008153], [1.873172, -1.775725, 23.226025], [3.108837, 4.637926, 1.016064], [3.109339, 0.358247, 23.227806], [4.34904, 6.784598, 1.01526], [4.344494, 2.501442, 23.238292], [4.345139, 2.502777, 0.995945], [4.343727, -1.778517, 23.219126], [5.582201, 4.647164, 1.007766], [5.582217, 0.366309, 23.219365], [6.819552, 6.779235, 1.009013], [6.824713, 2.503326, 23.228535], [0.566049, 0.267787, 4.990398], [5.557168, 1.768192, 3.028173], [1.828208, 2.509086, 5.033162], [0.640748, 1.773585, 3.058211], [3.217049, 4.625734, 4.993993], [1.880255, 3.941199, 3.058634], [3.062645, 0.467259, 4.99049], [3.10728, 6.06869, 3.030598], [4.339676, 2.502848, 4.993207], [3.09839, 1.816509, 3.028031], [5.60029, 4.668665, 5.036486], [4.369512, 3.922212, 3.028829], [6.823298, 6.746731, 5.034501], [5.562613, 6.070019, 3.058703], [1.290768, -1.651889, 15.098589], [6.18781, 0.231321, 17.088076], [4.857072, 3.84171, 15.171127], [3.381048, 3.568532, 17.217574], [7.166592, 2.854917, 15.102852], [5.709542, 2.650244, 17.226718], [3.253668, -0.070482, 15.115726], [1.866034, -0.369456, 17.08825], [6.8285, 5.391397, 15.100617], [4.138103, -1.084561, 17.195255], [2.835899, 2.286921, 15.137584], [7.539336, 4.144567, 17.071442], [5.19999, 1.319439, 15.137072], [3.790594, 1.244249, 17.117944], [2.551917, 4.75666, 11.086365], [6.082151, 0.271285, 13.056364], [4.846341, 3.831109, 11.117655], [3.393471, 3.620408, 13.014918], [7.148716, 2.918252, 11.091265], [5.751164, 2.680543, 13.015567], [3.263167, -0.133235, 11.090347], [1.870081, -0.358699, 13.060812], [6.802777, 5.359059, 11.105987], [5.38856, 5.195184, 13.023147], [2.909632, 2.295644, 11.098781], [1.474557, 2.084606, 13.080193], [5.195103, 1.384907, 11.094288], [3.791571, 1.210227, 13.075927], [2.452471, 4.778023, 7.112921], [7.295819, 6.690851, 9.075029], [4.830028, 3.804398, 7.076114], [3.436595, 3.644011, 9.052911], [1.047759, 0.858544, 7.113159], [5.749605, 2.709086, 9.052164], [4.532997, 6.168195, 7.114106], [1.852219, -0.344056, 9.071998], [6.79792, 5.36169, 7.113594], [5.391823, 5.131677, 9.081643], [2.953413, 2.297975, 7.071842], [1.516128, 2.12199, 9.075253], [5.197834, 1.422288, 7.070665], [3.782443, 1.173031, 9.044795]]}, "relaxed_by_dft_angstrom": {"symbols": ["Co", "Co", "Co", "Co", "Co", "Co", "Co", "Co", "Co", "Co", "Co", "Co", "Co", "Co", "Co", "Co", "Co", "Co", "Co", "Co", "Co", "Co", "Co", "Co", "Co", "Co", "Co", "Co", "Co", "Co", "Co", "Co", "Co", "Co", "Co", "Co", "Co", "Co", "Co", "Co", "Co", "Co", "Co", "Co", "Nb", "Co", "Co", "Co", "Co", "Co", "Co", "Co", "Co", "Co", "Co", "Co", "Co", "Co", "Co", "Co", "Co", "Co", "Co", "Co", "Co", "Co", "Co", "Co", "Co", "Co", "Co", "Co", "Co", "Co", "Co", "Co", "Co", "Co", "Co", "Co", "Co", "Co", "Co", "Co"], "cell": [[6.178, 2.140122, 0.0], [1.2356, 6.420366, 0.0], [1.2356, -3.56687, 24.167073]], "positions": [[3.125071, 3.239389, 21.199928], [8.119542, 4.722231, 19.205335], [3.128303, -1.061013, 21.186295], [1.864845, -1.729279, 19.207806], [4.325016, 1.080375, 21.207681], [3.095862, 0.346596, 19.198813], [5.589114, 3.190049, 21.230431], [4.339834, 2.507619, 19.250757], [5.590054, -1.059651, 21.196219], [5.629196, 4.530586, 19.272762], [6.808592, 1.067697, 21.185869], [5.482919, 0.392384, 19.228781], [8.057709, 3.235586, 21.182516], [6.87974, 2.503144, 19.231279], [0.635217, 0.365085, 1.019349], [8.055187, 4.641326, 23.218329], [1.868136, 2.501789, 1.011342], [1.873126, -1.774393, 23.220065], [3.109517, 4.636877, 1.020329], [3.108845, 0.359724, 23.227778], [4.349287, 6.78405, 1.017182], [4.34363, 2.501269, 23.235163], [4.345544, 2.502358, 1.001868], [4.344526, -1.776793, 23.217784], [5.583355, 4.64636, 1.012892], [5.582276, 0.36743, 23.218258], [6.819428, 6.779521, 1.014384], [6.825424, 2.502715, 23.227433], [0.566254, 0.266911, 4.988471], [5.557584, 1.769063, 3.024859], [1.828874, 2.51015, 5.031789], [0.640461, 1.773909, 3.055348], [3.219545, 4.627804, 4.995012], [1.880786, 3.94065, 3.056714], [3.063706, 0.469112, 4.989802], [3.107617, 6.068848, 3.03016], [4.339978, 2.503569, 4.994382], [3.098357, 1.815231, 3.023867], [5.601601, 4.668801, 5.040086], [4.369727, 3.922791, 3.026825], [6.824124, 6.745874, 5.034334], [5.563691, 6.069421, 3.056682], [1.286984, -1.655566, 15.089717], [6.18347, 0.225923, 17.074696], [4.859966, 3.84184, 15.164244], [3.378113, 3.562047, 17.211785], [7.175129, 2.84077, 15.101297], [5.710954, 2.643646, 17.243553], [3.266657, -0.063369, 15.112592], [1.877287, -0.379962, 17.090784], [6.833961, 5.390341, 15.086995], [4.140012, -1.084409, 17.207764], [2.823865, 2.28326, 15.132784], [7.521976, 4.138374, 17.07229], [5.202058, 1.316422, 15.129243], [3.794523, 1.247329, 17.124408], [2.549808, 4.758121, 11.079451], [6.085816, 0.270378, 13.067409], [4.845703, 3.829251, 11.097306], [3.402015, 3.617872, 13.012426], [7.149698, 2.915795, 11.087073], [5.750476, 2.684784, 13.011659], [3.262654, -0.131059, 11.086736], [1.876241, -0.366077, 13.073461], [6.80547, 5.359757, 11.096035], [5.385858, 5.191169, 13.0137], [2.907374, 2.294264, 11.094734], [1.467582, 2.081861, 13.088995], [5.192252, 1.382213, 11.086359], [3.797696, 1.218061, 13.093233], [2.447992, 4.778726, 7.110399], [7.296038, 6.691311, 9.077469], [4.826307, 3.803421, 7.074323], [3.434082, 3.641217, 9.056128], [1.047793, 0.860212, 7.108682], [5.750379, 2.708018, 9.054703], [4.530812, 6.166725, 7.111802], [1.85303, -0.346878, 9.067526], [6.796143, 5.362945, 7.111311], [5.391408, 5.134122, 9.085611], [2.952275, 2.296672, 7.068623], [1.513159, 2.120235, 9.075573], [5.195549, 1.423244, 7.067264], [3.782886, 1.174841, 9.043206]]}}, {"cell": "Σ7(0001) twist boundary with one Nb", "site": "in place of one Co, 0.1 Å from site 7, 12 neighbours at 2.53–2.61 Å and the next at 3.38, -0.5 µB", "energy_from_the_grain_eV": 0.251, "dft_version": "0.2.0", "k_mesh": [5, 5, 2], "energy_eV": -430477.3652138039, "stress_GPa": [[-3.3625, -0.0053, 0.0046], [-0.0053, -3.3519, -0.0129], [0.0046, -0.0129, -4.76]], "total_site_moment_bohr_magnetons": 155.95, "start_made_by": "relaxation in the learned potential PET-OMat", "start_angstrom": {"symbols": ["Co", "Co", "Co", "Co", "Co", "Co", "Co", "Co", "Co", "Co", "Co", "Co", "Co", "Co", "Co", "Co", "Co", "Co", "Co", "Co", "Co", "Co", "Co", "Co", "Co", "Co", "Co", "Co", "Co", "Co", "Co", "Co", "Co", "Co", "Co", "Co", "Co", "Co", "Co", "Co", "Co", "Co", "Co", "Co", "Co", "Co", "Co", "Co", "Co", "Co", "Nb", "Co", "Co", "Co", "Co", "Co", "Co", "Co", "Co", "Co", "Co", "Co", "Co", "Co", "Co", "Co", "Co", "Co", "Co", "Co", "Co", "Co", "Co", "Co", "Co", "Co", "Co", "Co", "Co", "Co", "Co", "Co", "Co", "Co"], "cell": [[6.178, 2.140122, 0.0], [1.2356, 6.420366, 0.0], [1.2356, -3.56687, 24.167073]], "positions": [[3.128439, 3.241697, 21.205322], [8.099523, 4.764308, 19.279442], [3.112261, -1.057688, 21.166079], [1.877426, -1.743825, 19.171452], [4.29549, 1.093625, 21.205322], [3.060586, 0.362855, 19.171452], [5.572251, 3.178358, 21.205322], [4.33206, 2.50456, 19.193532], [5.56766, -1.06231, 21.23967], [5.640927, 4.532333, 19.279442], [6.799363, 1.061817, 21.166079], [5.43373, 0.35716, 19.279442], [8.026957, 3.229306, 21.166079], [6.822567, 2.474283, 19.171452], [0.621914, 0.368749, 1.017363], [8.047501, 4.639058, 23.221521], [1.855244, 2.504132, 1.008545], [1.856702, -1.770821, 23.224243], [3.094398, 4.639629, 1.017363], [3.094327, 0.358405, 23.224243], [4.337466, 6.785544, 1.017363], [4.33206, 2.50456, 23.243639], [4.33206, 2.50456, 0.994195], [4.322869, -1.780357, 23.221521], [5.570096, 4.64976, 1.008545], [5.568208, 0.374733, 23.221521], [6.806439, 6.780155, 1.008545], [6.80955, 2.505729, 23.224243], [0.555743, 0.273847, 4.992659], [5.547666, 1.770353, 3.028318], [1.823006, 2.512045, 5.035384], [0.631235, 1.776978, 3.059656], [3.209674, 4.629774, 4.992659], [1.870177, 3.943586, 3.059656], [3.052763, 0.469937, 4.992659], [3.09646, 6.07143, 3.031835], [4.33206, 2.50456, 4.993018], [3.088415, 1.818916, 3.028318], [5.59307, 4.673721, 5.035384], [4.360098, 3.924409, 3.028318], [6.815704, 6.748278, 5.035384], [5.552368, 6.073359, 3.059656], [1.39617, -1.650687, 15.102294], [6.227758, 0.332403, 17.20506], [4.813045, 3.8189, 15.122468], [3.40625, 3.552815, 17.103217], [7.143856, 2.844495, 15.102294], [5.70278, 2.782207, 17.103217], [3.220553, -0.100495, 15.102294], [1.86086, -0.348936, 17.082668], [6.80326, 5.358056, 15.176758], [4.029753, -1.188004, 17.20506], [2.953316, 2.263934, 15.122468], [7.681068, 4.089037, 17.20506], [5.229819, 1.430845, 15.122468], [3.887149, 1.178658, 17.103217], [2.574484, 4.740169, 11.087513], [6.113839, 0.300881, 13.027241], [4.853177, 3.822195, 11.099046], [3.426232, 3.609089, 13.069801], [7.146941, 2.908859, 11.087513], [5.741525, 2.736765, 13.069801], [3.274753, -0.135349, 11.087513], [1.86086, -0.348936, 13.040314], [6.80326, 5.358056, 11.128789], [5.349613, 5.149466, 13.027241], [2.930396, 2.297042, 11.099046], [1.532728, 2.063333, 13.027241], [5.212606, 1.394441, 11.099046], [3.828423, 1.167825, 13.069801], [2.455849, 4.774514, 7.114234], [7.304486, 6.686291, 9.081722], [4.836584, 3.800672, 7.072465], [3.444614, 3.639609, 9.046431], [1.058003, 0.854306, 7.114234], [5.758765, 2.705586, 9.046431], [4.539926, 6.165103, 7.114234], [1.86086, -0.348936, 9.07339], [6.80326, 5.358056, 7.11606], [5.40236, 5.128011, 9.081722], [2.957332, 2.293435, 7.072465], [1.524933, 2.119741, 9.081722], [5.202264, 1.419573, 7.072465], [3.792802, 1.168484, 9.046431]]}, "relaxed_by_dft_angstrom": {"symbols": ["Co", "Co", "Co", "Co", "Co", "Co", "Co", "Co", "Co", "Co", "Co", "Co", "Co", "Co", "Co", "Co", "Co", "Co", "Co", "Co", "Co", "Co", "Co", "Co", "Co", "Co", "Co", "Co", "Co", "Co", "Co", "Co", "Co", "Co", "Co", "Co", "Co", "Co", "Co", "Co", "Co", "Co", "Co", "Co", "Co", "Co", "Co", "Co", "Co", "Co", "Nb", "Co", "Co", "Co", "Co", "Co", "Co", "Co", "Co", "Co", "Co", "Co", "Co", "Co", "Co", "Co", "Co", "Co", "Co", "Co", "Co", "Co", "Co", "Co", "Co", "Co", "Co", "Co", "Co", "Co", "Co", "Co", "Co", "Co"], "cell": [[6.178, 2.140122, 0.0], [1.2356, 6.420366, 0.0], [1.2356, -3.56687, 24.167073]], "positions": [[3.131344, 3.241576, 21.210875], [8.093348, 4.776683, 19.287697], [3.115297, -1.054177, 21.166849], [1.888403, -1.742057, 19.174351], [4.294143, 1.096201, 21.210875], [3.053566, 0.371478, 19.174351], [5.570693, 3.175902, 21.210875], [4.33206, 2.50456, 19.19246], [5.56766, -1.06231, 21.250729], [5.654732, 4.531493, 19.287697], [6.800885, 1.057432, 21.166849], [5.426099, 0.345625, 19.287697], [8.022398, 3.230181, 21.166849], [6.81861, 2.463893, 19.174351], [0.62223, 0.370766, 1.021925], [8.049248, 4.639029, 23.21925], [1.855557, 2.504837, 1.012626], [1.856626, -1.77052, 23.219732], [3.092495, 4.638894, 1.021925], [3.094104, 0.358189, 23.219732], [4.339055, 6.784264, 1.021925], [4.33206, 2.50456, 23.246715], [4.33206, 2.50456, 0.995143], [4.32197, -1.781854, 23.21925], [5.570552, 4.649136, 1.012626], [5.567361, 0.37626, 23.21925], [6.805671, 6.780072, 1.012626], [6.809849, 2.505644, 23.219732], [0.554649, 0.272314, 4.992097], [5.547951, 1.770763, 3.023765], [1.821932, 2.511916, 5.036591], [0.63072, 1.778099, 3.057213], [3.211547, 4.629593, 4.992097], [1.869464, 3.942579, 3.057213], [3.051983, 0.471651, 4.992097], [3.09646, 6.07143, 3.032567], [4.33206, 2.50456, 4.99352], [3.088628, 1.818465, 3.023765], [5.593494, 4.674716, 5.036591], [4.359601, 3.924451, 3.023765], [6.816353, 6.747413, 5.036591], [5.553596, 6.073245, 3.057213], [1.394677, -1.647482, 15.101533], [6.223773, 0.340364, 17.207842], [4.793459, 3.819957, 15.111965], [3.383195, 3.546151, 17.103533], [7.147378, 2.844184, 15.101533], [5.708536, 2.805505, 17.103533], [3.218524, -0.103389, 15.101533], [1.86086, -0.348936, 17.081807], [6.80326, 5.358056, 15.175594], [4.024852, -1.195437, 17.207842], [2.962193, 2.246445, 15.111965], [7.689955, 4.088508, 17.207842], [5.240528, 1.447278, 15.111965], [3.904448, 1.162023, 17.103533], [2.57751, 4.741971, 11.081733], [6.107692, 0.298536, 13.019745], [4.851084, 3.820689, 11.093748], [3.41732, 3.607827, 13.081173], [7.14699, 2.905339, 11.081733], [5.744887, 2.745114, 13.081173], [3.27168, -0.133631, 11.081733], [1.86086, -0.348936, 13.065616], [6.80326, 5.358056, 11.108334], [5.354716, 5.145314, 13.019745], [2.932746, 2.295983, 11.093748], [1.533771, 2.069828, 13.019745], [5.212349, 1.397007, 11.093748], [3.833972, 1.160738, 13.081173], [2.454288, 4.775688, 7.111962], [7.305172, 6.688443, 9.086435], [4.834278, 3.800056, 7.069069], [3.442051, 3.638622, 9.044759], [1.059801, 0.855071, 7.111962], [5.759191, 2.708299, 9.044759], [4.53969, 6.163164, 7.111962], [1.86086, -0.348936, 9.073294], [6.80326, 5.358056, 7.113117], [5.400154, 5.127531, 9.086435], [2.959018, 2.291746, 7.069069], [1.526453, 2.118071, 9.086435], [5.202883, 1.421878, 7.069069], [3.794938, 1.166758, 9.044759]]}}], "run_times": ["r²SCAN lattice constants in the DFT code (2 atoms): 114 s on 16 vCPUs (AMD EPYC).", "r²SCAN equation of state in the DFT code (2 atoms): 35 s on 16 vCPUs (AMD EPYC).", "vibrations with the learned potential PET-OMat (96 atoms): 72 s on 16 vCPUs (AMD EPYC).", "search for sites, and vibrations, with the learned potential PET-OMat, 4 runs (80 to 96 atoms): 56 to 157 s each on 16 vCPUs (Intel Xeon).", "r²SCAN relaxation, 13 runs (80 to 96 atoms): 153 to 5,161 s each on 60 vCPUs (AMD EPYC, Intel Xeon).", "search for the boundary's structure with the learned potential PET-OMat, 3 runs (80 to 96 atoms): 78 to 117 s each on 16 vCPUs (Intel Xeon).", "r²SCAN relaxation (84 atoms): 2,105 s on 16 vCPUs (Intel Xeon)."]}